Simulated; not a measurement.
{"material": "Zn in Al at 850 K", "family": "solutes at the grain boundaries of a chip's metals", "design": {"metal": "Al", "solute": "Zn", "kelvin": 850}, "subject": "A solute's segregation to high-angle grain boundaries of a metal", "method": "The DFT code: r²SCAN with PAW at 420 eV and Gaussian smearing of 0.2 eV, extrapolated to none, with spin where the host is Ni, and a starting spin on solutes that may keep one. One solute lies in a cube of 108 atoms, or at one of three high-angle boundaries in a periodic bicrystal of 88 to 100. The learned potential PET-OMat (or PET-MAD, for O and F in Ni) picks up to four sites at each, and DFT relaxes them. The boundaries' widths, the harmonic vibrations and the thermal expansion come from such a potential. White and Coghlan's isotherm combines the sites. Each energy is corrected, from DFT's stress, for the strain that the cell would release if the grain could swell or the boundary widen. The boundary's stiffness is the potential's.", "check_against_measurements": {"summary": "Fourteen pairs, eleven in Cu or Ni and one each in Al, Pt and Nb, were compared with tracer diffusion, Auger spectra, microanalysis and boundary energies (among them Divinski and co-workers' on Ag, Bi, Ge and Ni in Cu), whose methods can differ by 0.3 eV, and by 0.9 for Fe in Cu. The change between two solutes, which was tested only in Cu and Ni, was 0.28 eV off, against 0.46 for predicting no change (in Cu alone, 0.27 against 0.34), with 17 of 18 large changes in the right direction, and our values were on average 0.2 eV too strong, and up to 0.5, or 0.7 for Co in Nb, a metal that isn't offered because one of our boundaries in it is unsound. The measured values were about 0.6 of ours, so the error grows with the strength, and none stronger than −1.1 eV was checked outside Fe. In Fe, which isn't offered, ten pairs did worse than predicting no change (0.55 against 0.35). Six more pairs, whose measurements are probably only bounds, came out 0.2 to 0.7 eV stronger than those, and nothing checks a solute in Ag, the deepest site or the added volume. The clean boundaries' energies, which the reports print, failed a check against hot metals (0.92 J/m² in Cu, against 0.63).", "properties": {"free energy of segregation to the boundaries": {"bar": "missed, with an error in a change of 0.28 eV on the fourteen pairs that we picked after seeing the measurements and before calculating, which is just at the bar and beats the 0.46 of predicting no change, and of 0.47 eV, with 12 of 18 large changes in the right direction, under the rules as first written, where predicting no change gives 0.39", "least_change_taken_as_resolved": "0.55 eV"}}, "failed": {"a clean boundary's energy": "an error in a change of 0.60 in the logarithm, against a bar of 0.30 and 0.50 for predicting no change"}}, "limits": "Three ordered boundaries stand for a polycrystal's. The sites fill independently, so solutes neither attract nor repel one another, beyond their own images 7 to 10 Å away. Whether the solute would dissolve or precipitate isn't tested. A site is set aside if the boundary rebuilds around it and stays so without the solute. In the small cell one grain can slide about 1 Å towards a solute. Such sites are kept, and their number is rough. A solute with no preference comes out near −0.05 eV, since the sites that are counted can make several monolayers. A solute with spin starts from one state in each cell, and no lower one is sought. In test cells of non-magnetic metals, of which only Cu's had a grain boundary, other starts lowered none by more than 0.13 eV, except Co in Au (0.7 eV).", "values": [{"property": "volume that one dissolved atom adds", "value": -1.002, "unit": "Å³"}, {"property": "free energy of segregation to the boundaries", "value": -0.163, "unit": "eV"}, {"property": "segregation energy at the deepest site that was calculated", "value": -0.212, "unit": "eV"}], "free_energy_of_segregation_eV_by_kelvin": {"400": -0.168, "500": -0.163, "600": -0.16, "700": -0.159, "800": -0.161, "900": -0.166}, "report": "Al is fcc here, with a = 3.993 Å and a bulk modulus of 92 GPa.\nIn the grain, Zn (in place of one Al, 12 neighbours at 2.82 Å and the next at 3.99) changes the volume by -1.00 Å³, or -6% of one Al atom's. The learned potential PET-OMat relaxed that cell, and r²SCAN's forces on it were too small to ask for a further step.\nThe energy to move one Zn from the grain to each site, without vibrations, so that a negative one attracts it. The learned potential PET-OMat picked and first relaxed these sites, and r²SCAN in the DFT code relaxed them further wherever its forces asked for that. A site's number names a place in that clean boundary, and is the same for every solute in this metal. Its count can take in other sites that are nearly alike.\n  Σ5(210) tilt, clean 0.66 J/m² at 0 K:\n    -0.21 eV, counted as 11.2 sites/nm² (in place of one Al, 0.0 Å from site 1, with like sites only 2.54 Å apart, 10 neighbours at 2.49–3.02 Å and the next at 3.84)\n    -0.18 eV, counted as 5.6 sites/nm² (interstitial, 9 neighbours at 2.48–2.83 Å and the next at 3.34)\n    -0.08 eV, counted as 11.2 sites/nm² (in place of one Al, 0.0 Å from site 3, 11 neighbours at 2.72–2.97 Å and the next at 3.99)\n  Σ9(221) tilt, clean 0.61 J/m² at 0 K:\n    -0.17 eV, counted as 8.4 sites/nm² (in place of one Al, 0.0 Å from site 1, with like sites only 2.82 Å apart, 10 neighbours at 2.61–2.85 Å and the next at 3.85)\n    -0.14 eV, counted as 8.4 sites/nm² (in place of one Al, 0.1 Å from site 2, with like sites only 2.82 Å apart, 10 neighbours at 2.62–2.95 Å and the next at 3.92)\n    -0.07 eV, counted as 8.4 sites/nm² (in place of one Al, 0.0 Å from site 6, with like sites only 2.82 Å apart, 11 neighbours at 2.73–2.84 Å and the next at 3.73)\n    +0.28 eV, counted as 8.4 sites/nm² (interstitial, with like sites only 2.81 Å apart, 8 neighbours at 2.41–2.71 Å and the next at 3.51)\n  Σ5(100) twist, clean 0.49 J/m² at 0 K:\n    -0.20 eV, counted as 20.1 sites/nm² (in place of one Al, 0.1 Å from site 1, with like sites only 2.62 Å apart, 10 neighbours at 2.57–2.95 Å and the next at 3.70)\n    -0.00 eV, counted as 20.1 sites/nm² (in place of one Al, 0.0 Å from site 3, with like sites only 2.79 Å apart, 12 neighbours at 2.74–2.95 Å and the next at 3.93)\n    +0.03 eV, counted as 2.5 sites/nm² (in place of one Al, 0.0 Å from site 5, 12 neighbours at 2.82–2.83 Å and the next at 3.98)\nTo the three boundaries together, at 850 K and a quarter of a monolayer, the free energy of segregation is -0.16 eV. It would be -0.22 without the vibrations and thermal expansion, which are the learned potential's, on the structures that it relaxed.", "cells": [{"cell": "clean grain", "dft_version": "0.2.0", "k_mesh": [8, 8, 8], "energy_eV": -58364.29508489518, "stress_GPa": [[-0.036, 0.0, -0.0], [0.0, -0.036, 0.0], [-0.0, 0.0, -0.036]], "total_site_moment_bohr_magnetons": 0.0, "start_made_by": "the ideal lattice", "start_angstrom": {"symbols": ["Al", "Al", "Al", "Al", "Al", "Al", "Al", "Al", "Al", "Al", "Al", "Al", "Al", "Al", "Al", "Al", "Al", "Al", "Al", "Al", "Al", "Al", "Al", "Al", "Al", "Al", "Al", "Al", "Al", "Al", "Al", "Al", "Al", "Al", "Al", "Al", "Al", "Al", "Al", "Al", "Al", "Al", "Al", "Al", "Al", "Al", "Al", "Al", "Al", "Al", "Al", "Al", "Al", "Al", "Al", "Al", "Al", "Al", "Al", "Al", "Al", "Al", "Al", "Al", "Al", "Al", "Al", "Al", "Al", "Al", "Al", "Al", "Al", "Al", "Al", "Al", "Al", "Al", "Al", "Al", "Al", "Al", "Al", "Al", "Al", "Al", "Al", "Al", "Al", "Al", "Al", "Al", "Al", "Al", "Al", "Al", "Al", "Al", "Al", "Al", "Al", "Al", "Al", "Al", "Al", "Al", "Al", "Al"], "cell": [[11.9796, 0.0, 0.0], [0.0, 11.9796, 0.0], [0.0, 0.0, 11.9796]], "positions": [[0.0, 0.0, 0.0], [0.0, 1.9966, 1.9966], [1.9966, 0.0, 1.9966], [1.9966, 1.9966, 0.0], [0.0, 0.0, 3.9932], [0.0, 1.9966, 5.9898], [1.9966, 0.0, 5.9898], [1.9966, 1.9966, 3.9932], [0.0, 0.0, 7.9864], [0.0, 1.9966, 9.983], [1.9966, 0.0, 9.983], [1.9966, 1.9966, 7.9864], [0.0, 3.9932, 0.0], [0.0, 5.9898, 1.9966], [1.9966, 3.9932, 1.9966], [1.9966, 5.9898, 0.0], [0.0, 3.9932, 3.9932], [0.0, 5.9898, 5.9898], [1.9966, 3.9932, 5.9898], [1.9966, 5.9898, 3.9932], [0.0, 3.9932, 7.9864], [0.0, 5.9898, 9.983], [1.9966, 3.9932, 9.983], [1.9966, 5.9898, 7.9864], [0.0, 7.9864, 0.0], [0.0, 9.983, 1.9966], [1.9966, 7.9864, 1.9966], [1.9966, 9.983, 0.0], [0.0, 7.9864, 3.9932], [0.0, 9.983, 5.9898], [1.9966, 7.9864, 5.9898], [1.9966, 9.983, 3.9932], [0.0, 7.9864, 7.9864], [0.0, 9.983, 9.983], [1.9966, 7.9864, 9.983], [1.9966, 9.983, 7.9864], [3.9932, 0.0, 0.0], [3.9932, 1.9966, 1.9966], [5.9898, 0.0, 1.9966], [5.9898, 1.9966, 0.0], [3.9932, 0.0, 3.9932], [3.9932, 1.9966, 5.9898], [5.9898, 0.0, 5.9898], [5.9898, 1.9966, 3.9932], [3.9932, 0.0, 7.9864], [3.9932, 1.9966, 9.983], [5.9898, 0.0, 9.983], [5.9898, 1.9966, 7.9864], [3.9932, 3.9932, 0.0], [3.9932, 5.9898, 1.9966], [5.9898, 3.9932, 1.9966], [5.9898, 5.9898, 0.0], [3.9932, 3.9932, 3.9932], [3.9932, 5.9898, 5.9898], [5.9898, 3.9932, 5.9898], [5.9898, 5.9898, 3.9932], [3.9932, 3.9932, 7.9864], [3.9932, 5.9898, 9.983], [5.9898, 3.9932, 9.983], [5.9898, 5.9898, 7.9864], [3.9932, 7.9864, 0.0], [3.9932, 9.983, 1.9966], [5.9898, 7.9864, 1.9966], [5.9898, 9.983, 0.0], [3.9932, 7.9864, 3.9932], [3.9932, 9.983, 5.9898], [5.9898, 7.9864, 5.9898], [5.9898, 9.983, 3.9932], [3.9932, 7.9864, 7.9864], [3.9932, 9.983, 9.983], [5.9898, 7.9864, 9.983], [5.9898, 9.983, 7.9864], [7.9864, 0.0, 0.0], [7.9864, 1.9966, 1.9966], [9.983, 0.0, 1.9966], [9.983, 1.9966, 0.0], [7.9864, 0.0, 3.9932], [7.9864, 1.9966, 5.9898], [9.983, 0.0, 5.9898], [9.983, 1.9966, 3.9932], [7.9864, 0.0, 7.9864], [7.9864, 1.9966, 9.983], [9.983, 0.0, 9.983], [9.983, 1.9966, 7.9864], [7.9864, 3.9932, 0.0], [7.9864, 5.9898, 1.9966], [9.983, 3.9932, 1.9966], [9.983, 5.9898, 0.0], [7.9864, 3.9932, 3.9932], [7.9864, 5.9898, 5.9898], [9.983, 3.9932, 5.9898], [9.983, 5.9898, 3.9932], [7.9864, 3.9932, 7.9864], [7.9864, 5.9898, 9.983], [9.983, 3.9932, 9.983], [9.983, 5.9898, 7.9864], [7.9864, 7.9864, 0.0], [7.9864, 9.983, 1.9966], [9.983, 7.9864, 1.9966], [9.983, 9.983, 0.0], [7.9864, 7.9864, 3.9932], [7.9864, 9.983, 5.9898], [9.983, 7.9864, 5.9898], [9.983, 9.983, 3.9932], [7.9864, 7.9864, 7.9864], [7.9864, 9.983, 9.983], [9.983, 7.9864, 9.983], [9.983, 9.983, 7.9864]]}, "relaxed_by_dft_angstrom": {"symbols": ["Al", "Al", "Al", "Al", "Al", "Al", "Al", "Al", "Al", "Al", "Al", "Al", "Al", "Al", "Al", "Al", "Al", "Al", "Al", "Al", "Al", "Al", "Al", "Al", "Al", "Al", "Al", "Al", "Al", "Al", "Al", "Al", "Al", "Al", "Al", "Al", "Al", "Al", "Al", "Al", "Al", "Al", "Al", "Al", "Al", "Al", "Al", "Al", "Al", "Al", "Al", "Al", "Al", "Al", "Al", "Al", "Al", "Al", "Al", "Al", "Al", "Al", "Al", "Al", "Al", "Al", "Al", "Al", "Al", "Al", "Al", "Al", "Al", "Al", "Al", "Al", "Al", "Al", "Al", "Al", "Al", "Al", "Al", "Al", "Al", "Al", "Al", "Al", "Al", "Al", "Al", "Al", "Al", "Al", "Al", "Al", "Al", "Al", "Al", "Al", "Al", "Al", "Al", "Al", "Al", "Al", "Al", "Al"], "cell": [[11.9796, 0.0, 0.0], [0.0, 11.9796, 0.0], [0.0, 0.0, 11.9796]], "positions": [[0.0, 0.0, -0.0], [0.0, 1.9966, 1.9966], [1.9966, 0.0, 1.9966], [1.9966, 1.9966, -0.0], [0.0, 0.0, 3.9932], [0.0, 1.9966, 5.9898], [1.9966, 0.0, 5.9898], [1.9966, 1.9966, 3.9932], [0.0, 0.0, 7.9864], [0.0, 1.9966, 9.983], [1.9966, 0.0, 9.983], [1.9966, 1.9966, 7.9864], [0.0, 3.9932, -0.0], [0.0, 5.9898, 1.9966], [1.9966, 3.9932, 1.9966], [1.9966, 5.9898, -0.0], [0.0, 3.9932, 3.9932], [0.0, 5.9898, 5.9898], [1.9966, 3.9932, 5.9898], [1.9966, 5.9898, 3.9932], [0.0, 3.9932, 7.9864], [0.0, 5.9898, 9.983], [1.9966, 3.9932, 9.983], [1.9966, 5.9898, 7.9864], [0.0, 7.9864, -0.0], [0.0, 9.983, 1.9966], [1.9966, 7.9864, 1.9966], [1.9966, 9.983, -0.0], [0.0, 7.9864, 3.9932], [0.0, 9.983, 5.9898], [1.9966, 7.9864, 5.9898], [1.9966, 9.983, 3.9932], [0.0, 7.9864, 7.9864], [0.0, 9.983, 9.983], [1.9966, 7.9864, 9.983], [1.9966, 9.983, 7.9864], [3.9932, 0.0, -0.0], [3.9932, 1.9966, 1.9966], [5.9898, 0.0, 1.9966], [5.9898, 1.9966, -0.0], [3.9932, 0.0, 3.9932], [3.9932, 1.9966, 5.9898], [5.9898, 0.0, 5.9898], [5.9898, 1.9966, 3.9932], [3.9932, 0.0, 7.9864], [3.9932, 1.9966, 9.983], [5.9898, 0.0, 9.983], [5.9898, 1.9966, 7.9864], [3.9932, 3.9932, -0.0], [3.9932, 5.9898, 1.9966], [5.9898, 3.9932, 1.9966], [5.9898, 5.9898, -0.0], [3.9932, 3.9932, 3.9932], [3.9932, 5.9898, 5.9898], [5.9898, 3.9932, 5.9898], [5.9898, 5.9898, 3.9932], [3.9932, 3.9932, 7.9864], [3.9932, 5.9898, 9.983], [5.9898, 3.9932, 9.983], [5.9898, 5.9898, 7.9864], [3.9932, 7.9864, -0.0], [3.9932, 9.983, 1.9966], [5.9898, 7.9864, 1.9966], [5.9898, 9.983, -0.0], [3.9932, 7.9864, 3.9932], [3.9932, 9.983, 5.9898], [5.9898, 7.9864, 5.9898], [5.9898, 9.983, 3.9932], [3.9932, 7.9864, 7.9864], [3.9932, 9.983, 9.983], [5.9898, 7.9864, 9.983], [5.9898, 9.983, 7.9864], [7.9864, 0.0, -0.0], [7.9864, 1.9966, 1.9966], [9.983, 0.0, 1.9966], [9.983, 1.9966, -0.0], [7.9864, 0.0, 3.9932], [7.9864, 1.9966, 5.9898], [9.983, 0.0, 5.9898], [9.983, 1.9966, 3.9932], [7.9864, 0.0, 7.9864], [7.9864, 1.9966, 9.983], [9.983, 0.0, 9.983], [9.983, 1.9966, 7.9864], [7.9864, 3.9932, -0.0], [7.9864, 5.9898, 1.9966], [9.983, 3.9932, 1.9966], [9.983, 5.9898, -0.0], [7.9864, 3.9932, 3.9932], [7.9864, 5.9898, 5.9898], [9.983, 3.9932, 5.9898], [9.983, 5.9898, 3.9932], [7.9864, 3.9932, 7.9864], [7.9864, 5.9898, 9.983], [9.983, 3.9932, 9.983], [9.983, 5.9898, 7.9864], [7.9864, 7.9864, -0.0], [7.9864, 9.983, 1.9966], [9.983, 7.9864, 1.9966], [9.983, 9.983, -0.0], [7.9864, 7.9864, 3.9932], [7.9864, 9.983, 5.9898], [9.983, 7.9864, 5.9898], [9.983, 9.983, 3.9932], [7.9864, 7.9864, 7.9864], [7.9864, 9.983, 9.983], [9.983, 7.9864, 9.983], [9.983, 9.983, 7.9864]]}}, {"cell": "grain with one Zn", "site": "in place of one Al, 12 neighbours at 2.82 Å and the next at 3.99", "energy_from_the_grain_eV": 0.0, "k_mesh": [8, 8, 8], "energy_eV": -61149.410879370356, "stress_GPa": [[0.0175, 0.0, -0.0], [0.0, 0.0175, -0.0], [-0.0, -0.0, 0.0175]], "total_site_moment_bohr_magnetons": 0.0, "start_made_by": "relaxation in the learned potential PET-OMat", "start_angstrom": {"symbols": ["Zn", "Al", "Al", "Al", "Al", "Al", "Al", "Al", "Al", "Al", "Al", "Al", "Al", "Al", "Al", "Al", "Al", "Al", "Al", "Al", "Al", "Al", "Al", "Al", "Al", "Al", "Al", "Al", "Al", "Al", "Al", "Al", "Al", "Al", "Al", "Al", "Al", "Al", "Al", "Al", "Al", "Al", "Al", "Al", "Al", "Al", "Al", "Al", "Al", "Al", "Al", "Al", "Al", "Al", "Al", "Al", "Al", "Al", "Al", "Al", "Al", "Al", "Al", "Al", "Al", "Al", "Al", "Al", "Al", "Al", "Al", "Al", "Al", "Al", "Al", "Al", "Al", "Al", "Al", "Al", "Al", "Al", "Al", "Al", "Al", "Al", "Al", "Al", "Al", "Al", "Al", "Al", "Al", "Al", "Al", "Al", "Al", "Al", "Al", "Al", "Al", "Al", "Al", "Al", "Al", "Al", "Al", "Al"], "cell": [[11.9796, 0.0, 0.0], [0.0, 11.9796, 0.0], [0.0, 0.0, 11.9796]], "positions": [[0.001141, 0.002503, 0.005775], [0.001141, 1.996924, 2.000196], [1.995562, 0.002503, 2.000196], [1.995562, 1.996924, 0.005775], [0.001141, 0.002503, 3.998917], [0.001141, 1.9987, 5.995575], [1.997338, 0.002503, 5.995575], [1.997153, 1.998515, 3.997302], [0.001141, 0.002503, 7.992233], [0.001141, 1.996924, 9.990954], [1.995562, 0.002503, 9.990954], [1.997153, 1.998515, 7.993848], [0.001141, 3.995645, 0.005775], [0.001141, 5.992303, 2.001972], [1.997153, 3.99403, 2.001787], [1.997338, 5.992303, 0.005775], [0.001141, 3.996021, 3.999293], [0.001141, 5.992303, 5.995575], [1.997866, 3.995612, 5.995575], [1.997866, 5.992303, 3.998884], [0.001141, 3.996021, 7.991857], [0.001141, 5.992303, 9.989178], [1.997153, 3.99403, 9.989363], [1.997866, 5.992303, 7.992266], [0.001141, 7.988961, 0.005775], [0.001141, 9.987682, 2.000196], [1.997153, 7.990576, 2.001787], [1.995562, 9.987682, 0.005775], [0.001141, 7.988585, 3.999293], [0.001141, 9.985906, 5.995575], [1.997866, 7.988994, 5.995575], [1.997153, 9.986092, 3.997302], [0.001141, 7.988585, 7.991857], [0.001141, 9.987682, 9.990954], [1.997153, 7.990576, 9.989363], [1.997153, 9.986092, 7.993848], [3.994284, 0.002503, 0.005775], [3.992668, 1.998515, 2.001787], [5.990941, 0.002503, 2.001972], [5.990941, 1.9987, 0.005775], [3.994659, 0.002503, 3.999293], [3.994251, 1.999227, 5.995575], [5.990941, 0.002503, 5.995575], [5.990941, 1.999227, 3.998884], [3.994659, 0.002503, 7.991857], [3.992668, 1.998515, 9.989363], [5.990941, 0.002503, 9.989178], [5.990941, 1.999227, 7.992266], [3.994659, 3.996021, 0.005775], [3.994251, 5.992303, 2.002499], [5.990941, 3.995612, 2.002499], [5.990941, 5.992303, 0.005775], [3.994234, 3.995596, 3.998868], [3.994478, 5.992303, 5.995575], [5.990941, 3.99584, 5.995575], [5.990941, 5.992303, 3.999112], [3.994234, 3.995596, 7.992282], [3.994251, 5.992303, 9.988651], [5.990941, 3.995612, 9.988651], [5.990941, 5.992303, 7.992038], [3.994659, 7.988585, 0.005775], [3.992668, 9.986092, 2.001787], [5.990941, 7.988994, 2.002499], [5.990941, 9.985906, 0.005775], [3.994234, 7.989011, 3.998868], [3.994251, 9.985379, 5.995575], [5.990941, 7.988766, 5.995575], [5.990941, 9.985379, 3.998884], [3.994234, 7.989011, 7.992282], [3.992668, 9.986092, 9.989363], [5.990941, 7.988994, 9.988651], [5.990941, 9.985379, 7.992266], [7.987599, 0.002503, 0.005775], [7.989214, 1.998515, 2.001787], [9.98632, 0.002503, 2.000196], [9.98632, 1.996924, 0.005775], [7.987224, 0.002503, 3.999293], [7.987632, 1.999227, 5.995575], [9.984544, 0.002503, 5.995575], [9.98473, 1.998515, 3.997302], [7.987224, 0.002503, 7.991857], [7.989214, 1.998515, 9.989363], [9.98632, 0.002503, 9.990954], [9.98473, 1.998515, 7.993848], [7.987224, 3.996021, 0.005775], [7.987632, 5.992303, 2.002499], [9.98473, 3.99403, 2.001787], [9.984544, 5.992303, 0.005775], [7.987649, 3.995596, 3.998868], [7.987404, 5.992303, 5.995575], [9.984017, 3.995612, 5.995575], [9.984017, 5.992303, 3.998884], [7.987649, 3.995596, 7.992282], [7.987632, 5.992303, 9.988651], [9.98473, 3.99403, 9.989363], [9.984017, 5.992303, 7.992266], [7.987224, 7.988585, 0.005775], [7.989214, 9.986092, 2.001787], [9.98473, 7.990576, 2.001787], [9.98632, 9.987682, 0.005775], [7.987649, 7.989011, 3.998868], [7.987632, 9.985379, 5.995575], [9.984017, 7.988994, 5.995575], [9.98473, 9.986092, 3.997302], [7.987649, 7.989011, 7.992282], [7.989214, 9.986092, 9.989363], [9.98473, 7.990576, 9.989363], [9.98473, 9.986092, 7.993848]]}, "relaxed_by_dft_angstrom": {"symbols": ["Zn", "Al", "Al", "Al", "Al", "Al", "Al", "Al", "Al", "Al", "Al", "Al", "Al", "Al", "Al", "Al", "Al", "Al", "Al", "Al", "Al", "Al", "Al", "Al", "Al", "Al", "Al", "Al", "Al", "Al", "Al", "Al", "Al", "Al", "Al", "Al", "Al", "Al", "Al", "Al", "Al", "Al", "Al", "Al", "Al", "Al", "Al", "Al", "Al", "Al", "Al", "Al", "Al", "Al", "Al", "Al", "Al", "Al", "Al", "Al", "Al", "Al", "Al", "Al", "Al", "Al", "Al", "Al", "Al", "Al", "Al", "Al", "Al", "Al", "Al", "Al", "Al", "Al", "Al", "Al", "Al", "Al", "Al", "Al", "Al", "Al", "Al", "Al", "Al", "Al", "Al", "Al", "Al", "Al", "Al", "Al", "Al", "Al", "Al", "Al", "Al", "Al", "Al", "Al", "Al", "Al", "Al", "Al"], "cell": [[11.9796, 0.0, 0.0], [0.0, 11.9796, 0.0], [0.0, 0.0, 11.9796]], "positions": [[0.001141, 0.002503, 0.005775], [0.001141, 1.996924, 2.000196], [1.995562, 0.002503, 2.000196], [1.995562, 1.996924, 0.005775], [0.001141, 0.002503, 3.998917], [0.001141, 1.9987, 5.995575], [1.997338, 0.002503, 5.995575], [1.997153, 1.998515, 3.997302], [0.001141, 0.002503, 7.992233], [0.001141, 1.996924, 9.990954], [1.995562, 0.002503, 9.990954], [1.997153, 1.998515, 7.993848], [0.001141, 3.995645, 0.005775], [0.001141, 5.992303, 2.001972], [1.997153, 3.99403, 2.001787], [1.997338, 5.992303, 0.005775], [0.001141, 3.996021, 3.999293], [0.001141, 5.992303, 5.995575], [1.997865, 3.995612, 5.995575], [1.997865, 5.992303, 3.998884], [0.001141, 3.996021, 7.991857], [0.001141, 5.992303, 9.989178], [1.997153, 3.99403, 9.989363], [1.997865, 5.992303, 7.992266], [0.001141, 7.988961, 0.005775], [0.001141, 9.987682, 2.000196], [1.997153, 7.990576, 2.001787], [1.995562, 9.987682, 0.005775], [0.001141, 7.988585, 3.999293], [0.001141, 9.985906, 5.995575], [1.997865, 7.988994, 5.995575], [1.997153, 9.986091, 3.997302], [0.001141, 7.988585, 7.991857], [0.001141, 9.987682, 9.990954], [1.997153, 7.990576, 9.989363], [1.997153, 9.986091, 7.993848], [3.994283, 0.002503, 0.005775], [3.992668, 1.998515, 2.001787], [5.990941, 0.002503, 2.001972], [5.990941, 1.9987, 0.005775], [3.994659, 0.002503, 3.999293], [3.99425, 1.999227, 5.995575], [5.990941, 0.002503, 5.995575], [5.990941, 1.999227, 3.998884], [3.994659, 0.002503, 7.991857], [3.992668, 1.998515, 9.989363], [5.990941, 0.002503, 9.989178], [5.990941, 1.999227, 7.992266], [3.994659, 3.996021, 0.005775], [3.99425, 5.992303, 2.002499], [5.990941, 3.995612, 2.002499], [5.990941, 5.992303, 0.005775], [3.994234, 3.995596, 3.998868], [3.994478, 5.992303, 5.995575], [5.990941, 3.99584, 5.995575], [5.990941, 5.992303, 3.999112], [3.994234, 3.995596, 7.992282], [3.99425, 5.992303, 9.988651], [5.990941, 3.995612, 9.988651], [5.990941, 5.992303, 7.992038], [3.994659, 7.988585, 0.005775], [3.992668, 9.986091, 2.001787], [5.990941, 7.988994, 2.002499], [5.990941, 9.985906, 0.005775], [3.994234, 7.98901, 3.998868], [3.99425, 9.985379, 5.995575], [5.990941, 7.988766, 5.995575], [5.990941, 9.985379, 3.998884], [3.994234, 7.98901, 7.992282], [3.992668, 9.986091, 9.989363], [5.990941, 7.988994, 9.988651], [5.990941, 9.985379, 7.992266], [7.987599, 0.002503, 0.005775], [7.989214, 1.998515, 2.001787], [9.98632, 0.002503, 2.000196], [9.98632, 1.996924, 0.005775], [7.987223, 0.002503, 3.999293], [7.987632, 1.999227, 5.995575], [9.984544, 0.002503, 5.995575], [9.98473, 1.998515, 3.997302], [7.987223, 0.002503, 7.991857], [7.989214, 1.998515, 9.989363], [9.98632, 0.002503, 9.990954], [9.98473, 1.998515, 7.993848], [7.987223, 3.996021, 0.005775], [7.987632, 5.992303, 2.002499], [9.98473, 3.99403, 2.001787], [9.984544, 5.992303, 0.005775], [7.987649, 3.995596, 3.998868], [7.987404, 5.992303, 5.995575], [9.984017, 3.995612, 5.995575], [9.984017, 5.992303, 3.998884], [7.987649, 3.995596, 7.992282], [7.987632, 5.992303, 9.988651], [9.98473, 3.99403, 9.989363], [9.984017, 5.992303, 7.992266], [7.987223, 7.988585, 0.005775], [7.989214, 9.986091, 2.001787], [9.98473, 7.990576, 2.001787], [9.98632, 9.987682, 0.005775], [7.987649, 7.98901, 3.998868], [7.987632, 9.985379, 5.995575], [9.984017, 7.988994, 5.995575], [9.98473, 9.986091, 3.997302], [7.987649, 7.98901, 7.992282], [7.989214, 9.986091, 9.989363], [9.98473, 7.990576, 9.989363], [9.98473, 9.986091, 7.993848]]}}, {"cell": "clean Σ5(210) tilt boundary", "dft_version": "0.2.0", "k_mesh": [6, 6, 3], "energy_eV": -47550.19484533505, "stress_GPa": [[1.1474, -0.0081, -0.0305], [-0.0081, 1.0438, -0.0202], [-0.0305, -0.0202, -0.1638]], "total_site_moment_bohr_magnetons": 0.0, "start_made_by": "relaxation in the learned potential PET-OMat", "start_angstrom": {"symbols": ["Al", "Al", "Al", "Al", "Al", "Al", "Al", "Al", "Al", "Al", "Al", "Al", "Al", "Al", "Al", "Al", "Al", "Al", "Al", "Al", "Al", "Al", "Al", "Al", "Al", "Al", "Al", "Al", "Al", "Al", "Al", "Al", "Al", "Al", "Al", "Al", "Al", "Al", "Al", "Al", "Al", "Al", "Al", "Al", "Al", "Al", "Al", "Al", "Al", "Al", "Al", "Al", "Al", "Al", "Al", "Al", "Al", "Al", "Al", "Al", "Al", "Al", "Al", "Al", "Al", "Al", "Al", "Al", "Al", "Al", "Al", "Al", "Al", "Al", "Al", "Al", "Al", "Al", "Al", "Al", "Al", "Al", "Al", "Al", "Al", "Al", "Al", "Al"], "cell": [[7.9864, 0.0, 0.0], [0.0, 8.929067, 0.0], [1.963323, -0.967316, 20.647925]], "positions": [[3.969121, 7.983656, 16.327994], [3.970422, 5.319845, 17.03033], [1.972177, 7.093885, 17.963649], [1.97211, 4.444408, 18.904418], [3.968736, 6.201106, 19.753597], [9.958331, -0.945847, 20.659217], [2.005004, 1.803582, 0.916911], [4.00163, 3.560279, 1.76609], [4.001562, 0.910802, 2.706859], [2.003317, 2.684842, 3.640178], [2.004619, 0.021032, 4.342514], [1.979569, 6.159783, 15.052795], [3.98274, 8.010216, 13.777139], [1.985715, 0.882248, 13.066823], [1.986866, 7.1207, 12.142896], [3.984285, 0.014464, 11.191094], [7.97837, 6.23461, 10.335254], [1.989455, 7.990224, 9.479414], [3.986874, 0.883988, 8.527612], [3.988024, 7.122439, 7.603685], [1.990999, -0.005528, 6.893369], [3.99417, 1.844905, 5.617713], [5.965721, 3.519122, 16.327994], [5.967022, 0.855312, 17.03033], [3.968777, 2.629352, 17.963649], [3.96871, -0.020125, 18.904418], [5.965336, 1.736572, 19.753597], [3.968531, 3.518686, 20.659217], [4.001604, 6.268115, 0.916911], [5.99823, 8.024813, 1.76609], [5.998162, 5.375336, 2.706859], [3.999917, 7.149376, 3.640178], [4.001219, 4.485565, 4.342514], [3.976169, 1.695249, 15.052795], [5.97934, 3.545683, 13.777139], [3.982315, 5.346782, 13.066823], [3.983466, 2.656167, 12.142896], [5.980885, 4.478997, 11.191094], [1.98857, 1.770077, 10.335254], [3.986055, 3.52569, 9.479414], [5.983474, 5.348521, 8.527612], [5.984624, 2.657906, 7.603685], [3.987599, 4.459005, 6.893369], [5.99077, 6.309438, 5.617713], [7.962321, 7.983656, 16.327994], [7.963622, 5.319845, 17.03033], [5.965377, 7.093885, 17.963649], [5.96531, 4.444408, 18.904418], [7.961936, 6.201106, 19.753597], [5.965131, -0.945847, 20.659217], [5.998204, 1.803582, 0.916911], [7.99483, 3.560279, 1.76609], [7.994762, 0.910802, 2.706859], [5.996517, 2.684842, 3.640178], [5.997819, 0.021032, 4.342514], [5.972769, 6.159783, 15.052795], [7.97594, 8.010216, 13.777139], [5.978915, 0.882248, 13.066823], [5.980066, 7.1207, 12.142896], [7.977485, 0.014464, 11.191094], [3.98517, 6.23461, 10.335254], [5.982655, 7.990224, 9.479414], [7.980074, 0.883988, 8.527612], [7.981224, 7.122439, 7.603685], [5.984199, -0.005528, 6.893369], [7.98737, 1.844905, 5.617713], [1.972521, 3.519122, 16.327994], [1.973822, 0.855312, 17.03033], [7.961977, 2.629352, 17.963649], [7.96191, -0.020125, 18.904418], [1.972136, 1.736572, 19.753597], [7.961731, 3.518686, 20.659217], [7.994804, 6.268115, 0.916911], [2.00503, 8.024813, 1.76609], [2.004962, 5.375336, 2.706859], [7.993117, 7.149376, 3.640178], [7.994419, 4.485565, 4.342514], [7.969369, 1.695249, 15.052795], [1.98614, 3.545683, 13.777139], [7.975515, 5.346782, 13.066823], [7.976666, 2.656167, 12.142896], [1.987685, 4.478997, 11.191094], [5.98177, 1.770077, 10.335254], [7.979255, 3.52569, 9.479414], [1.990274, 5.348521, 8.527612], [1.991424, 2.657906, 7.603685], [7.980799, 4.459005, 6.893369], [1.99757, 6.309438, 5.617713]]}, "relaxed_by_dft_angstrom": {"symbols": ["Al", "Al", "Al", "Al", "Al", "Al", "Al", "Al", "Al", "Al", "Al", "Al", "Al", "Al", "Al", "Al", "Al", "Al", "Al", "Al", "Al", "Al", "Al", "Al", "Al", "Al", "Al", "Al", "Al", "Al", "Al", "Al", "Al", "Al", "Al", "Al", "Al", "Al", "Al", "Al", "Al", "Al", "Al", "Al", "Al", "Al", "Al", "Al", "Al", "Al", "Al", "Al", "Al", "Al", "Al", "Al", "Al", "Al", "Al", "Al", "Al", "Al", "Al", "Al", "Al", "Al", "Al", "Al", "Al", "Al", "Al", "Al", "Al", "Al", "Al", "Al", "Al", "Al", "Al", "Al", "Al", "Al", "Al", "Al", "Al", "Al", "Al", "Al"], "cell": [[7.9864, 0.0, 0.0], [0.0, 8.929067, 0.0], [1.963323, -0.967316, 20.647925]], "positions": [[3.97259, 7.97898, 16.325213], [3.972203, 5.308927, 17.015453], [1.974022, 7.07277, 17.953382], [1.972997, 4.421212, 18.898987], [3.969067, 6.188509, 19.753048], [9.958331, -0.945848, 20.659217], [2.004673, 1.816178, 0.91746], [4.000743, 3.583476, 1.771521], [3.999718, 0.931918, 2.717126], [2.001537, 2.695761, 3.655055], [2.00115, 0.025707, 4.345295], [1.978063, 6.17674, 15.056726], [3.980667, 8.007582, 13.782592], [1.9841, 0.87279, 13.089037], [1.985766, 7.104908, 12.143829], [3.983712, 0.001213, 11.19996], [7.97837, 6.234611, 10.335254], [1.990027, 8.003474, 9.470548], [3.987973, 0.89978, 8.526679], [3.98964, 7.131898, 7.581471], [1.993072, -0.002894, 6.887916], [3.995676, 1.827947, 5.613782], [5.96919, 3.514447, 16.325213], [5.968803, 0.844393, 17.015453], [3.970622, 2.608236, 17.953382], [3.969597, -0.043322, 18.898987], [5.965667, 1.723976, 19.753048], [3.968531, 3.518686, 20.659217], [4.001273, 6.280712, 0.91746], [5.997343, 8.04801, 1.771521], [5.996318, 5.396451, 2.717126], [3.998137, 7.160294, 3.655055], [3.99775, 4.490241, 4.345295], [3.974663, 1.712207, 15.056726], [5.977267, 3.543048, 13.782592], [3.9807, 5.337323, 13.089037], [3.982366, 2.640374, 12.143829], [5.980312, 4.465747, 11.19996], [1.98857, 1.770077, 10.335254], [3.986627, 3.538941, 9.470548], [5.984573, 5.364313, 8.526679], [5.98624, 2.667364, 7.581471], [3.989672, 4.461639, 6.887916], [5.992276, 6.292481, 5.613782], [7.96579, 7.97898, 16.325213], [7.965403, 5.308927, 17.015453], [5.967222, 7.07277, 17.953382], [5.966197, 4.421212, 18.898987], [7.962267, 6.188509, 19.753048], [5.965131, -0.945848, 20.659217], [5.997873, 1.816178, 0.91746], [7.993943, 3.583476, 1.771521], [7.992918, 0.931918, 2.717126], [5.994737, 2.695761, 3.655055], [5.99435, 0.025707, 4.345295], [5.971263, 6.17674, 15.056726], [7.973867, 8.007582, 13.782592], [5.9773, 0.87279, 13.089037], [5.978966, 7.104908, 12.143829], [7.976912, 0.001213, 11.19996], [3.98517, 6.234611, 10.335254], [5.983227, 8.003474, 9.470548], [7.981173, 0.89978, 8.526679], [7.98284, 7.131898, 7.581471], [5.986272, -0.002894, 6.887916], [7.988876, 1.827947, 5.613782], [1.97599, 3.514447, 16.325213], [1.975603, 0.844393, 17.015453], [7.963822, 2.608236, 17.953382], [7.962797, -0.043322, 18.898987], [1.972467, 1.723976, 19.753048], [7.961731, 3.518686, 20.659217], [7.994473, 6.280712, 0.91746], [2.004143, 8.04801, 1.771521], [2.003118, 5.396451, 2.717126], [7.991337, 7.160294, 3.655055], [7.99095, 4.490241, 4.345295], [7.967863, 1.712207, 15.056726], [1.984067, 3.543048, 13.782592], [7.9739, 5.337323, 13.089037], [7.975566, 2.640374, 12.143829], [1.987112, 4.465747, 11.19996], [5.98177, 1.770077, 10.335254], [7.979827, 3.538941, 9.470548], [1.991373, 5.364313, 8.526679], [1.99304, 2.667364, 7.581471], [7.982872, 4.461639, 6.887916], [1.999076, 6.292481, 5.613782]]}}, {"cell": "Σ5(210) tilt boundary with one Zn", "site": "in place of one Al, 0.0 Å from site 1, with like sites only 2.54 Å apart, 10 neighbours at 2.49–3.02 Å and the next at 3.84", "energy_from_the_grain_eV": -0.212, "k_mesh": [6, 6, 3], "energy_eV": -50335.51920603279, "stress_GPa": [[1.2183, -0.0061, -0.036], [-0.0061, 1.1543, 0.0006], [-0.036, 0.0006, 0.1011]], "total_site_moment_bohr_magnetons": 0.0, "start_made_by": "relaxation in the learned potential PET-OMat", "start_angstrom": {"symbols": ["Al", "Al", "Al", "Al", "Al", "Al", "Al", "Al", "Al", "Al", "Al", "Al", "Al", "Al", "Al", "Al", "Al", "Al", "Al", "Al", "Al", "Al", "Al", "Al", "Al", "Al", "Al", "Al", "Al", "Al", "Al", "Al", "Al", "Al", "Al", "Al", "Al", "Al", "Al", "Al", "Al", "Al", "Al", "Al", "Al", "Al", "Al", "Al", "Al", "Al", "Al", "Al", "Al", "Al", "Zn", "Al", "Al", "Al", "Al", "Al", "Al", "Al", "Al", "Al", "Al", "Al", "Al", "Al", "Al", "Al", "Al", "Al", "Al", "Al", "Al", "Al", "Al", "Al", "Al", "Al", "Al", "Al", "Al", "Al", "Al", "Al", "Al", "Al"], "cell": [[7.9864, 0.0, 0.0], [0.0, 8.929067, 0.0], [1.963323, -0.967316, 20.647925]], "positions": [[3.968259, 7.979001, 16.33203], [3.969426, 5.308969, 17.023525], [1.971502, 7.075054, 17.964859], [1.972515, 4.425579, 18.911115], [3.967824, 6.194254, 19.764746], [9.95433, -0.939224, 20.678406], [2.003974, 1.819624, 0.93152], [4.005798, 3.587099, 1.786805], [4.007251, 0.934571, 2.747014], [1.999496, 2.703148, 3.651122], [1.998305, 0.031811, 4.351396], [1.9765, 6.17822, 15.064123], [3.986302, 8.012362, 13.785111], [1.986658, 0.876194, 13.087452], [1.988546, 7.110453, 12.14681], [3.989122, 0.004622, 11.192847], [7.978929, 6.241184, 10.331708], [1.992914, 8.009738, 9.467379], [4.006978, 0.895599, 8.506039], [3.998006, 7.135849, 7.568798], [1.994218, 0.001511, 6.891317], [3.966668, 1.839658, 5.623884], [5.965914, 3.514166, 16.333975], [5.966074, 0.845123, 17.028132], [3.96802, 2.610065, 17.965822], [3.968433, -0.041067, 18.909587], [5.964429, 1.727466, 19.769112], [3.967451, 3.525273, 20.673463], [4.002404, 6.290605, 0.935915], [5.995655, 8.054885, 1.802502], [5.994587, 5.39842, 2.732697], [4.003128, 7.170235, 3.680717], [3.996369, 4.493031, 4.355145], [3.973301, 1.712866, 15.062302], [5.979991, 3.546474, 13.788156], [3.984729, 5.342672, 13.087843], [3.985075, 2.644404, 12.143498], [5.983489, 4.469312, 11.200852], [1.991827, 1.768706, 10.332279], [3.993293, 3.538244, 9.471518], [5.986388, 5.361095, 8.526755], [5.988319, 2.662373, 7.55332], [3.981031, 4.462606, 6.897319], [5.990825, 6.250433, 5.627356], [7.961651, 7.979729, 16.333677], [7.962402, 5.30994, 17.026307], [5.964232, 7.074879, 17.964654], [5.964301, 4.425401, 18.911432], [7.96122, 6.194664, 19.766712], [5.967204, -0.939357, 20.67843], [5.996365, 1.822451, 0.939358], [7.986945, 3.587269, 1.786545], [7.981851, 0.93451, 2.745192], [5.992288, 2.678547, 3.7006], [5.992842, 0.007401, 4.326725], [5.970338, 6.177914, 15.062496], [7.973505, 8.012235, 13.786407], [5.979841, 0.878705, 13.080684], [5.981977, 7.113316, 12.134719], [7.977805, 0.004368, 11.192687], [3.990173, 6.241544, 10.331728], [5.986225, 8.009779, 9.441465], [7.966317, 0.896082, 8.506103], [7.977923, 7.135497, 7.569241], [5.987965, -0.009409, 6.811771], [8.015233, 1.838416, 5.622305], [1.971066, 3.514143, 16.334651], [1.972401, 0.845191, 17.028048], [7.96107, 2.609832, 17.967683], [7.962115, -0.040061, 18.913458], [1.97181, 1.727382, 19.769229], [7.960712, 3.5271, 20.67122], [7.991256, 6.290895, 0.935993], [2.003739, 8.055483, 1.784991], [2.001551, 5.407464, 2.728676], [7.983377, 7.169385, 3.679532], [7.986294, 4.492507, 4.354999], [7.966129, 1.711255, 15.062258], [1.986557, 3.546648, 13.788665], [7.975265, 5.342747, 13.088085], [7.979131, 2.644302, 12.1429], [1.99066, 4.469662, 11.202141], [5.984786, 1.77163, 10.323429], [7.979241, 3.538402, 9.471754], [1.993591, 5.375738, 8.535226], [1.994478, 2.669974, 7.606101], [7.994481, 4.462669, 6.897018], [1.997931, 6.296395, 5.615865]]}, "relaxed_by_dft_angstrom": {"symbols": ["Al", "Al", "Al", "Al", "Al", "Al", "Al", "Al", "Al", "Al", "Al", "Al", "Al", "Al", "Al", "Al", "Al", "Al", "Al", "Al", "Al", "Al", "Al", "Al", "Al", "Al", "Al", "Al", "Al", "Al", "Al", "Al", "Al", "Al", "Al", "Al", "Al", "Al", "Al", "Al", "Al", "Al", "Al", "Al", "Al", "Al", "Al", "Al", "Al", "Al", "Al", "Al", "Al", "Al", "Zn", "Al", "Al", "Al", "Al", "Al", "Al", "Al", "Al", "Al", "Al", "Al", "Al", "Al", "Al", "Al", "Al", "Al", "Al", "Al", "Al", "Al", "Al", "Al", "Al", "Al", "Al", "Al", "Al", "Al", "Al", "Al", "Al", "Al"], "cell": [[7.9864, 0.0, 0.0], [0.0, 8.929067, 0.0], [1.963323, -0.967316, 20.647925]], "positions": [[3.968259, 7.979001, 16.33203], [3.969426, 5.308969, 17.023525], [1.971502, 7.075054, 17.964859], [1.972515, 4.425579, 18.911115], [3.967824, 6.194254, 19.764746], [9.95433, -0.939224, 20.678406], [2.003974, 1.819624, 0.93152], [4.005798, 3.587099, 1.786805], [4.007251, 0.934571, 2.747014], [1.999496, 2.703148, 3.651122], [1.998305, 0.031811, 4.351396], [1.9765, 6.17822, 15.064123], [3.986302, 8.012362, 13.785111], [1.986658, 0.876194, 13.087452], [1.988546, 7.110453, 12.14681], [3.989122, 0.004622, 11.192847], [7.978929, 6.241184, 10.331708], [1.992914, 8.009738, 9.467379], [4.006978, 0.895599, 8.506039], [3.998006, 7.135849, 7.568798], [1.994218, 0.001511, 6.891317], [3.966668, 1.839658, 5.623884], [5.965914, 3.514166, 16.333975], [5.966074, 0.845123, 17.028132], [3.96802, 2.610065, 17.965822], [3.968433, -0.041067, 18.909587], [5.964429, 1.727466, 19.769112], [3.967451, 3.525273, 20.673463], [4.002404, 6.290605, 0.935915], [5.995655, 8.054885, 1.802502], [5.994587, 5.39842, 2.732697], [4.003128, 7.170235, 3.680717], [3.996369, 4.493031, 4.355145], [3.973301, 1.712866, 15.062302], [5.979991, 3.546474, 13.788156], [3.984729, 5.342672, 13.087843], [3.985075, 2.644404, 12.143498], [5.983489, 4.469312, 11.200852], [1.991827, 1.768706, 10.332279], [3.993293, 3.538244, 9.471518], [5.986388, 5.361095, 8.526755], [5.988319, 2.662373, 7.55332], [3.981031, 4.462606, 6.897319], [5.990825, 6.250433, 5.627356], [7.961651, 7.979729, 16.333677], [7.962402, 5.30994, 17.026307], [5.964232, 7.074879, 17.964654], [5.964301, 4.425401, 18.911432], [7.96122, 6.194664, 19.766712], [5.967204, -0.939357, 20.67843], [5.996365, 1.822451, 0.939358], [7.986945, 3.587269, 1.786545], [7.981851, 0.93451, 2.745192], [5.992288, 2.678547, 3.7006], [5.992842, 0.007401, 4.326725], [5.970338, 6.177914, 15.062496], [7.973505, 8.012235, 13.786407], [5.979841, 0.878705, 13.080684], [5.981977, 7.113316, 12.134719], [7.977805, 0.004368, 11.192687], [3.990173, 6.241544, 10.331728], [5.986225, 8.009779, 9.441465], [7.966317, 0.896082, 8.506103], [7.977923, 7.135497, 7.569241], [5.987965, -0.009409, 6.811771], [8.015233, 1.838416, 5.622305], [1.971066, 3.514143, 16.334651], [1.972401, 0.845191, 17.028048], [7.96107, 2.609832, 17.967683], [7.962115, -0.040061, 18.913458], [1.97181, 1.727382, 19.769229], [7.960712, 3.5271, 20.67122], [7.991256, 6.290895, 0.935993], [2.003739, 8.055483, 1.784991], [2.001551, 5.407464, 2.728676], [7.983377, 7.169385, 3.679532], [7.986294, 4.492507, 4.354999], [7.966129, 1.711255, 15.062258], [1.986557, 3.546648, 13.788665], [7.975265, 5.342747, 13.088085], [7.979131, 2.644302, 12.1429], [1.99066, 4.469662, 11.202141], [5.984786, 1.77163, 10.323429], [7.979241, 3.538402, 9.471754], [1.993591, 5.375738, 8.535226], [1.994478, 2.669974, 7.606101], [7.994481, 4.462669, 6.897018], [1.997931, 6.296395, 5.615865]]}}, {"cell": "Σ5(210) tilt boundary with one Zn", "site": "interstitial, 9 neighbours at 2.48–2.83 Å and the next at 3.34", "energy_from_the_grain_eV": -0.182, "k_mesh": [6, 6, 3], "energy_eV": -50875.8627299608, "stress_GPa": [[0.6054, -0.0032, -0.0064], [-0.0032, 0.4308, -0.0465], [-0.0064, -0.0465, -1.1035]], "total_site_moment_bohr_magnetons": 0.0, "start_made_by": "relaxation in the learned potential PET-OMat", "start_angstrom": {"symbols": ["Al", "Al", "Al", "Al", "Al", "Al", "Al", "Al", "Al", "Al", "Al", "Al", "Al", "Al", "Al", "Al", "Al", "Al", "Al", "Al", "Al", "Al", "Al", "Al", "Al", "Al", "Al", "Al", "Al", "Al", "Al", "Al", "Al", "Al", "Al", "Al", "Al", "Al", "Al", "Al", "Al", "Al", "Al", "Al", "Al", "Al", "Al", "Al", "Al", "Al", "Al", "Al", "Al", "Al", "Al", "Al", "Al", "Al", "Al", "Al", "Al", "Al", "Al", "Al", "Al", "Al", "Al", "Al", "Al", "Al", "Al", "Al", "Al", "Al", "Al", "Al", "Al", "Al", "Al", "Al", "Al", "Al", "Al", "Al", "Al", "Al", "Al", "Al", "Zn"], "cell": [[7.9864, 0.0, 0.0], [0.0, 8.929067, 0.0], [1.963323, -0.967316, 20.647925]], "positions": [[3.967708, 7.987234, 16.326571], [3.968865, 5.312391, 16.995752], [1.970139, 7.074339, 17.934801], [1.969874, 4.426443, 18.879296], [3.966579, 6.191818, 19.718593], [9.962066, -0.944961, 20.625551], [2.001663, 1.825916, 0.894765], [3.992652, 3.591237, 1.7336], [3.985214, 0.915004, 2.681393], [1.998591, 2.660027, 3.628439], [1.996882, -0.018172, 4.334464], [1.976297, 6.190437, 15.065462], [3.982934, 8.02371, 13.796043], [1.98836, 0.889872, 13.104844], [1.991899, 7.118235, 12.174512], [3.979489, 0.01487, 11.228551], [7.974469, 6.259405, 10.377457], [1.995486, 8.02806, 9.507398], [3.981386, 0.900738, 8.561958], [4.011086, 7.153337, 7.609933], [1.998082, -0.029179, 6.897977], [3.942396, 1.774059, 5.616108], [5.965892, 3.52273, 16.322926], [5.967514, 0.848166, 16.991587], [3.967916, 2.607089, 17.926622], [3.967816, -0.036141, 18.882047], [5.959589, 1.727829, 19.720239], [3.96571, 3.519896, 20.604136], [4.009879, 6.292009, 0.875626], [5.994675, 8.05593, 1.746094], [5.992144, 5.398524, 2.701671], [4.009886, 7.161702, 3.62333], [3.874129, 4.518026, 4.309109], [3.968573, 1.730094, 15.061615], [5.982068, 3.562829, 13.791356], [3.984106, 5.35137, 13.116195], [3.982658, 2.65684, 12.171274], [5.985425, 4.4853, 11.224296], [1.993546, 1.796062, 10.354218], [3.984086, 3.562944, 9.505202], [5.990412, 5.384828, 8.544307], [5.988302, 2.636967, 7.817893], [3.876987, 4.509518, 6.926246], [5.990286, 6.444781, 5.615685], [7.961314, 7.978977, 16.31581], [7.961323, 5.312107, 16.99976], [5.963557, 7.075242, 17.934129], [5.964202, 4.426329, 18.876879], [7.959299, 6.196477, 19.722977], [5.955653, -0.945238, 20.625416], [5.995046, 1.796311, 0.816753], [7.995568, 3.591474, 1.734712], [7.999349, 0.91548, 2.682291], [5.990858, 2.646553, 3.420222], [5.989199, 0.061683, 4.335961], [5.970193, 6.192753, 15.061747], [7.979829, 8.024474, 13.788807], [5.979806, 0.882527, 13.138306], [5.982794, 7.123992, 12.169086], [7.991413, 0.01546, 11.225374], [4.000073, 6.259096, 10.377684], [5.98863, 8.027878, 9.495876], [7.9974, 0.902098, 8.559252], [7.970639, 7.154132, 7.609116], [5.990486, 0.052105, 6.899876], [8.040618, 1.772719, 5.614026], [1.96856, 3.521103, 16.329196], [1.970002, 0.846925, 16.99868], [7.958636, 2.611126, 17.938488], [7.959637, -0.044522, 18.856879], [1.972808, 1.728372, 19.722058], [7.958898, 3.524767, 20.630459], [7.980232, 6.292661, 0.876948], [2.001291, 8.056995, 1.730585], [1.999021, 5.425159, 2.601042], [7.972963, 7.163035, 3.62586], [8.10391, 4.518623, 4.309129], [7.971197, 1.727185, 15.063028], [1.987713, 3.556927, 13.800718], [7.978213, 5.351817, 13.114401], [7.984715, 2.656044, 12.170928], [1.991882, 4.482937, 11.249738], [5.986281, 1.764178, 10.440643], [7.991987, 3.562914, 9.504232], [1.997187, 5.415937, 8.638314], [1.997964, 2.651058, 7.599683], [8.107584, 4.51083, 6.925915], [2.000966, 6.293399, 5.61411], [5.991079, 3.769827, 5.622955]]}, "relaxed_by_dft_angstrom": {"symbols": ["Al", "Al", "Al", "Al", "Al", "Al", "Al", "Al", "Al", "Al", "Al", "Al", "Al", "Al", "Al", "Al", "Al", "Al", "Al", "Al", "Al", "Al", "Al", "Al", "Al", "Al", "Al", "Al", "Al", "Al", "Al", "Al", "Al", "Al", "Al", "Al", "Al", "Al", "Al", "Al", "Al", "Al", "Al", "Al", "Al", "Al", "Al", "Al", "Al", "Al", "Al", "Al", "Al", "Al", "Al", "Al", "Al", "Al", "Al", "Al", "Al", "Al", "Al", "Al", "Al", "Al", "Al", "Al", "Al", "Al", "Al", "Al", "Al", "Al", "Al", "Al", "Al", "Al", "Al", "Al", "Al", "Al", "Al", "Al", "Al", "Al", "Al", "Al", "Zn"], "cell": [[7.9864, 0.0, 0.0], [0.0, 8.929067, 0.0], [1.963323, -0.967316, 20.647925]], "positions": [[3.968897, 7.97883, 16.328068], [3.96915, 5.306656, 17.002095], [1.969427, 7.074542, 17.937036], [1.968454, 4.433697, 18.880477], [3.9658, 6.194115, 19.722643], [9.957982, -0.944853, 20.627348], [2.001963, 1.819219, 0.895126], [3.987518, 3.590098, 1.726877], [3.985549, 0.917609, 2.68301], [1.999999, 2.671491, 3.627636], [2.000846, -0.006197, 4.33557], [1.979349, 6.176946, 15.058369], [3.980324, 8.022969, 13.795591], [1.990159, 0.891884, 13.098612], [1.992218, 7.121614, 12.171122], [3.982514, 0.018532, 11.227134], [7.973026, 6.25886, 10.371879], [1.993116, 8.018668, 9.505596], [3.9771, 0.898612, 8.556644], [4.007044, 7.144983, 7.616979], [1.994201, -0.028481, 6.897078], [3.967417, 1.804138, 5.616613], [5.96648, 3.514264, 16.322299], [5.96765, 0.844188, 16.995956], [3.968088, 2.60873, 17.931589], [3.966874, -0.03503, 18.884129], [5.95554, 1.731742, 19.718365], [3.965799, 3.52382, 20.619101], [4.007215, 6.287638, 0.880173], [5.993665, 8.052266, 1.747611], [5.994478, 5.39483, 2.689952], [4.010937, 7.163853, 3.622305], [3.895, 4.518227, 4.306608], [3.973825, 1.722196, 15.058822], [5.9836, 3.560416, 13.787943], [3.987247, 5.355779, 13.105442], [3.980763, 2.65897, 12.177551], [5.983898, 4.495144, 11.226187], [1.992887, 1.79179, 10.355204], [3.979966, 3.560192, 9.516761], [5.985718, 5.37406, 8.549858], [5.985817, 2.636305, 7.822752], [3.887118, 4.498381, 6.927733], [5.991793, 6.450413, 5.610248], [7.962058, 7.971807, 16.315414], [7.963241, 5.309942, 16.999682], [5.964777, 7.074704, 17.935525], [5.964541, 4.433109, 18.877848], [7.958765, 6.201134, 19.722934], [5.958431, -0.944871, 20.626341], [5.993829, 1.798016, 0.821786], [8.000605, 3.590285, 1.727287], [8.00337, 0.917207, 2.682874], [5.994427, 2.651515, 3.412902], [5.993717, 0.065808, 4.333401], [5.973436, 6.182461, 15.05823], [7.985594, 8.022917, 13.788105], [5.981426, 0.886584, 13.12671], [5.983152, 7.130782, 12.174012], [7.986545, 0.020373, 11.224847], [3.997745, 6.258073, 10.370645], [5.985144, 8.024737, 9.496302], [7.995491, 0.899901, 8.555472], [7.96748, 7.144962, 7.619531], [5.987708, 0.050959, 6.901627], [8.015562, 1.80367, 5.615145], [1.970975, 3.51088, 16.32942], [1.971162, 0.842509, 16.999794], [7.95947, 2.613121, 17.939968], [7.959782, -0.038128, 18.861732], [1.975773, 1.732285, 19.720706], [7.957687, 3.52526, 20.626072], [7.981549, 6.287566, 0.880964], [2.001442, 8.048406, 1.736632], [2.000806, 5.422082, 2.623809], [7.975962, 7.163627, 3.621648], [8.092201, 4.51796, 4.308146], [7.972068, 1.718368, 15.059298], [1.990217, 3.559129, 13.799395], [7.978467, 5.355414, 13.104005], [7.987855, 2.660033, 12.177535], [1.991491, 4.488532, 11.238641], [5.98432, 1.77184, 10.43319], [7.992019, 3.560213, 9.5167], [1.993504, 5.399916, 8.616291], [1.994475, 2.650598, 7.61037], [8.089526, 4.499791, 6.928017], [1.998601, 6.29467, 5.617746], [5.990881, 3.781787, 5.618399]]}}, {"cell": "Σ5(210) tilt boundary with one Zn", "site": "in place of one Al, 0.0 Å from site 3, 11 neighbours at 2.72–2.97 Å and the next at 3.99", "energy_from_the_grain_eV": -0.076, "k_mesh": [6, 6, 3], "energy_eV": -50335.38667180872, "stress_GPa": [[1.1987, -0.0081, -0.0289], [-0.0081, 1.1338, 0.012], [-0.0289, 0.012, -0.1555]], "total_site_moment_bohr_magnetons": 0.0, "start_made_by": "relaxation in the learned potential PET-OMat", "start_angstrom": {"symbols": ["Al", "Al", "Al", "Al", "Al", "Al", "Al", "Al", "Al", "Al", "Al", "Al", "Al", "Al", "Al", "Al", "Al", "Al", "Al", "Al", "Al", "Al", "Al", "Zn", "Al", "Al", "Al", "Al", "Al", "Al", "Al", "Al", "Al", "Al", "Al", "Al", "Al", "Al", "Al", "Al", "Al", "Al", "Al", "Al", "Al", "Al", "Al", "Al", "Al", "Al", "Al", "Al", "Al", "Al", "Al", "Al", "Al", "Al", "Al", "Al", "Al", "Al", "Al", "Al", "Al", "Al", "Al", "Al", "Al", "Al", "Al", "Al", "Al", "Al", "Al", "Al", "Al", "Al", "Al", "Al", "Al", "Al", "Al", "Al", "Al", "Al", "Al", "Al"], "cell": [[7.9864, 0.0, 0.0], [0.0, 8.929067, 0.0], [1.963323, -0.967316, 20.647925]], "positions": [[3.982191, 7.981149, 16.338482], [3.973843, 5.299657, 17.018143], [1.970285, 7.064066, 17.949457], [1.971231, 4.412028, 18.902136], [3.968007, 6.177574, 19.753161], [9.956512, -0.956103, 20.665631], [2.001731, 1.810644, 0.925102], [3.999086, 3.57917, 1.77953], [3.997016, 0.927593, 2.721039], [1.999347, 2.691762, 3.66229], [1.998779, 0.021559, 4.351982], [1.977109, 6.182132, 15.066643], [3.987632, 8.029191, 13.795645], [1.986783, 0.88937, 13.085236], [1.9897, 7.122033, 12.156604], [3.986768, 0.015302, 11.204466], [7.982279, 6.250393, 10.342438], [1.993786, 8.016146, 9.476193], [3.991211, 0.91316, 8.532135], [3.992332, 7.14391, 7.586239], [1.995482, 0.007984, 6.894671], [3.994747, 1.831252, 5.621249], [5.965299, 3.484231, 16.336855], [5.964348, 0.834523, 17.010727], [3.96923, 2.585759, 17.955958], [3.963764, -0.052143, 18.908516], [5.963364, 1.716776, 19.764176], [3.966021, 3.511517, 20.663429], [3.999683, 6.274248, 0.915589], [5.994161, 8.042439, 1.77462], [5.993487, 5.391675, 2.722004], [3.995962, 7.156265, 3.65661], [3.994443, 4.488731, 4.35385], [3.97547, 1.715712, 15.062023], [5.980002, 3.552926, 13.796038], [3.985502, 5.354865, 13.096169], [3.985855, 2.659095, 12.149046], [5.98408, 4.480824, 11.208043], [1.992364, 1.785754, 10.337717], [3.990558, 3.553156, 9.476324], [5.987571, 5.37731, 8.534596], [5.988914, 2.679713, 7.584775], [3.992066, 4.47334, 6.895829], [5.990738, 6.296834, 5.6214], [7.946529, 7.983955, 16.337878], [7.95792, 5.300812, 17.017069], [5.963842, 7.072329, 17.960762], [5.96471, 4.40593, 18.898125], [7.959653, 6.177656, 19.752925], [5.963356, -0.95312, 20.661539], [5.997335, 1.810529, 0.925282], [7.992593, 3.578415, 1.77968], [7.990225, 0.925664, 2.724144], [5.992177, 2.691881, 3.662035], [5.989854, 0.021543, 4.351754], [5.969672, 6.182939, 15.06846], [7.97389, 8.028606, 13.795243], [5.980355, 0.888807, 13.08213], [5.98256, 7.121617, 12.151256], [7.981407, 0.015297, 11.204317], [3.988461, 6.250591, 10.342259], [5.986949, 8.016339, 9.475085], [7.984148, 0.913353, 8.532266], [7.985063, 7.143657, 7.585922], [5.988528, 0.008247, 6.894169], [7.988128, 1.831452, 5.621956], [1.972114, 3.499387, 16.335408], [1.972474, 0.831265, 17.018269], [7.95863, 2.585987, 17.955459], [7.964697, -0.051596, 18.90831], [1.970647, 1.718365, 19.761099], [7.960904, 3.51103, 20.663207], [7.992706, 6.27539, 0.922984], [2.003956, 8.042556, 1.774525], [2.001154, 5.391744, 2.722399], [7.988993, 7.156488, 3.660495], [7.987366, 4.487744, 4.352847], [7.965416, 1.717102, 15.060104], [1.987633, 3.557825, 13.792173], [7.974647, 5.354543, 13.096936], [7.97971, 2.659371, 12.148535], [1.990966, 4.48225, 11.207199], [5.98525, 1.785314, 10.338802], [7.983328, 3.553216, 9.476178], [1.994509, 5.377747, 8.53409], [1.995699, 2.679626, 7.58484], [7.985235, 4.473639, 6.895213], [1.998382, 6.296262, 5.621345]]}, "relaxed_by_dft_angstrom": {"symbols": ["Al", "Al", "Al", "Al", "Al", "Al", "Al", "Al", "Al", "Al", "Al", "Al", "Al", "Al", "Al", "Al", "Al", "Al", "Al", "Al", "Al", "Al", "Al", "Zn", "Al", "Al", "Al", "Al", "Al", "Al", "Al", "Al", "Al", "Al", "Al", "Al", "Al", "Al", "Al", "Al", "Al", "Al", "Al", "Al", "Al", "Al", "Al", "Al", "Al", "Al", "Al", "Al", "Al", "Al", "Al", "Al", "Al", "Al", "Al", "Al", "Al", "Al", "Al", "Al", "Al", "Al", "Al", "Al", "Al", "Al", "Al", "Al", "Al", "Al", "Al", "Al", "Al", "Al", "Al", "Al", "Al", "Al", "Al", "Al", "Al", "Al", "Al", "Al"], "cell": [[7.9864, 0.0, 0.0], [0.0, 8.929067, 0.0], [1.963323, -0.967316, 20.647925]], "positions": [[4.008447, 7.995223, 16.337011], [3.981341, 5.299686, 17.012508], [1.971662, 7.070872, 17.937036], [1.97093, 4.418491, 18.897908], [3.964212, 6.180449, 19.751025], [9.956231, -0.953862, 20.661818], [2.001495, 1.807795, 0.925826], [3.998379, 3.575367, 1.778266], [3.998495, 0.927005, 2.722488], [2.000612, 2.69651, 3.660264], [2.001258, 0.027979, 4.350412], [1.980181, 6.176145, 15.068494], [3.986645, 8.023482, 13.793687], [1.987677, 0.889998, 13.084468], [1.989492, 7.121018, 12.157132], [3.985919, 0.016061, 11.205186], [7.981217, 6.24793, 10.343306], [1.991322, 8.013739, 9.480734], [3.988637, 0.90935, 8.532482], [3.98987, 7.14155, 7.594376], [1.993246, 0.008159, 6.894899], [3.994765, 1.84244, 5.620105], [5.966783, 3.454081, 16.332277], [5.966217, 0.838427, 17.067894], [3.969266, 2.588123, 17.958099], [3.965746, -0.049244, 18.911327], [5.963691, 1.719076, 19.767211], [3.965687, 3.511041, 20.660831], [3.998854, 6.270912, 0.914962], [5.995746, 8.038274, 1.773683], [5.995003, 5.391528, 2.717802], [3.997387, 7.159656, 3.653564], [3.998096, 4.495318, 4.350392], [3.981651, 1.709979, 15.060242], [5.981289, 3.552082, 13.790977], [3.983959, 5.352849, 13.095232], [3.98496, 2.658599, 12.148239], [5.982827, 4.481301, 11.205223], [1.990717, 1.783061, 10.339927], [3.988011, 3.549683, 9.479185], [5.985319, 5.373308, 8.532638], [5.986073, 2.677985, 7.591139], [3.989025, 4.475189, 6.894383], [5.990784, 6.308668, 5.619973], [7.923833, 7.995439, 16.337272], [7.952488, 5.299782, 17.012849], [5.964785, 7.070371, 17.972981], [5.964432, 4.413136, 18.895291], [7.963252, 6.180514, 19.751443], [5.96295, -0.954259, 20.668736], [5.99642, 1.807895, 0.925969], [7.992072, 3.575332, 1.776243], [7.991744, 0.927426, 2.721254], [5.99401, 2.696413, 3.659057], [5.994019, 0.028399, 4.349916], [5.972732, 6.163952, 15.059437], [7.976109, 8.023709, 13.7939], [5.980569, 0.887312, 13.078093], [5.982423, 7.119206, 12.151511], [7.980259, 0.015994, 11.205694], [3.986612, 6.247692, 10.343271], [5.98475, 8.012809, 9.478616], [7.981741, 0.909209, 8.532278], [7.982912, 7.141423, 7.5935], [5.986069, 0.009727, 6.894157], [7.987304, 1.843156, 5.622398], [1.973218, 3.50154, 16.334437], [1.973493, 0.829617, 17.013722], [7.960627, 2.587675, 17.958077], [7.962537, -0.049077, 18.911534], [1.97054, 1.718569, 19.75742], [7.96022, 3.510901, 20.660707], [7.992311, 6.270661, 0.918203], [2.001541, 8.03811, 1.773981], [2.001889, 5.391497, 2.719088], [7.990371, 7.161414, 3.65514], [7.990377, 4.496853, 4.35063], [7.965296, 1.711886, 15.058593], [1.987962, 3.554979, 13.789627], [7.977366, 5.353325, 13.094067], [7.979922, 2.658723, 12.147969], [1.990048, 4.483371, 11.206139], [5.983811, 1.782545, 10.338786], [7.981128, 3.549678, 9.47925], [1.991997, 5.374074, 8.533899], [1.993498, 2.676885, 7.5926], [7.983582, 4.47473, 6.894687], [1.998165, 6.307398, 5.620386]]}}, {"cell": "clean Σ9(221) tilt boundary", "dft_version": "0.2.0", "k_mesh": [6, 6, 2], "energy_eV": -51873.95274300951, "stress_GPa": [[0.6653, -0.0, -0.0], [-0.0, 0.4298, -0.0756], [-0.0, -0.0756, -0.1205]], "total_site_moment_bohr_magnetons": 0.0, "start_made_by": "relaxation in the learned potential PET-OMat", "start_angstrom": {"symbols": ["Al", "Al", "Al", "Al", "Al", "Al", "Al", "Al", "Al", "Al", "Al", "Al", "Al", "Al", "Al", "Al", "Al", "Al", "Al", "Al", "Al", "Al", "Al", "Al", "Al", "Al", "Al", "Al", "Al", "Al", "Al", "Al", "Al", "Al", "Al", "Al", "Al", "Al", "Al", "Al", "Al", "Al", "Al", "Al", "Al", "Al", "Al", "Al", "Al", "Al", "Al", "Al", "Al", "Al", "Al", "Al", "Al", "Al", "Al", "Al", "Al", "Al", "Al", "Al", "Al", "Al", "Al", "Al", "Al", "Al", "Al", "Al", "Al", "Al", "Al", "Al", "Al", "Al", "Al", "Al", "Al", "Al", "Al", "Al", "Al", "Al", "Al", "Al", "Al", "Al", "Al", "Al", "Al", "Al", "Al", "Al"], "cell": [[8.470856, 0.0, 0.0], [0.0, 8.470856, 0.0], [-0.0, -1.976533, 22.169873]], "positions": [[0.696981, 6.234235, 17.330133], [2.10879, 0.186205, 16.924385], [0.696981, 1.96728, 18.621892], [2.10879, 4.391044, 18.980704], [0.696981, -1.683618, 19.920353], [2.10879, 0.587889, 20.543976], [0.696981, 2.988031, 21.191383], [2.10879, 5.304702, 21.759375], [0.696981, 1.185464, 0.437215], [2.10879, 3.502134, 1.005208], [0.696981, 5.902277, 1.652615], [2.10879, 8.173784, 2.276238], [0.696981, 2.099122, 3.215887], [2.10879, 4.522885, 3.574698], [0.696981, 6.30396, 5.272205], [2.10879, 0.255931, 4.866457], [0.696981, 2.575184, 16.034259], [2.10879, 4.859469, 15.412936], [0.696981, -1.197228, 14.764753], [2.10879, 1.113983, 14.130154], [0.696981, 3.473735, 13.374828], [2.10879, 5.840253, 12.779496], [0.696981, -0.286709, 12.099228], [2.10879, 2.048191, 11.437266], [0.696981, 4.441974, 10.759324], [2.10879, 6.776875, 10.097363], [0.696981, 0.649913, 9.417095], [2.10879, 3.016431, 8.821762], [0.696981, 5.376183, 8.066436], [2.10879, 7.687393, 7.431838], [0.696981, 1.630697, 6.783655], [2.10879, 3.914982, 6.162332], [3.5206, 6.234235, 17.330133], [4.932409, 0.186205, 16.924385], [3.5206, 1.96728, 18.621892], [4.932409, 4.391044, 18.980704], [3.5206, -1.683618, 19.920353], [4.932409, 0.587889, 20.543976], [3.5206, 2.988031, 21.191383], [4.932409, 5.304702, 21.759375], [3.5206, 1.185464, 0.437215], [4.932409, 3.502134, 1.005208], [3.5206, 5.902277, 1.652615], [4.932409, 8.173784, 2.276238], [3.5206, 2.099122, 3.215887], [4.932409, 4.522885, 3.574698], [3.5206, 6.30396, 5.272205], [4.932409, 0.255931, 4.866457], [3.5206, 2.575184, 16.034259], [4.932409, 4.859469, 15.412936], [3.5206, -1.197228, 14.764753], [4.932409, 1.113983, 14.130154], [3.5206, 3.473735, 13.374828], [4.932409, 5.840253, 12.779496], [3.5206, -0.286709, 12.099228], [4.932409, 2.048191, 11.437266], [3.5206, 4.441974, 10.759324], [4.932409, 6.776875, 10.097363], [3.5206, 0.649913, 9.417095], [4.932409, 3.016431, 8.821762], [3.5206, 5.376183, 8.066436], [4.932409, 7.687393, 7.431838], [3.5206, 1.630697, 6.783655], [4.932409, 3.914982, 6.162332], [6.344218, 6.234235, 17.330133], [7.756028, 0.186205, 16.924385], [6.344218, 1.96728, 18.621892], [7.756028, 4.391044, 18.980704], [6.344218, -1.683618, 19.920353], [7.756028, 0.587889, 20.543976], [6.344218, 2.988031, 21.191383], [7.756028, 5.304702, 21.759375], [6.344218, 1.185464, 0.437215], [7.756028, 3.502134, 1.005208], [6.344218, 5.902277, 1.652615], [7.756028, 8.173784, 2.276238], [6.344218, 2.099122, 3.215887], [7.756028, 4.522885, 3.574698], [6.344218, 6.30396, 5.272205], [7.756028, 0.255931, 4.866457], [6.344218, 2.575184, 16.034259], [7.756028, 4.859469, 15.412936], [6.344218, -1.197228, 14.764753], [7.756028, 1.113983, 14.130154], [6.344218, 3.473735, 13.374828], [7.756028, 5.840253, 12.779496], [6.344218, -0.286709, 12.099228], [7.756028, 2.048191, 11.437266], [6.344218, 4.441974, 10.759324], [7.756028, 6.776875, 10.097363], [6.344218, 0.649913, 9.417095], [7.756028, 3.016431, 8.821762], [6.344218, 5.376183, 8.066436], [7.756028, 7.687393, 7.431838], [6.344218, 1.630697, 6.783655], [7.756028, 3.914982, 6.162332]]}, "relaxed_by_dft_angstrom": {"symbols": ["Al", "Al", "Al", "Al", "Al", "Al", "Al", "Al", "Al", "Al", "Al", "Al", "Al", "Al", "Al", "Al", "Al", "Al", "Al", "Al", "Al", "Al", "Al", "Al", "Al", "Al", "Al", "Al", "Al", "Al", "Al", "Al", "Al", "Al", "Al", "Al", "Al", "Al", "Al", "Al", "Al", "Al", "Al", "Al", "Al", "Al", "Al", "Al", "Al", "Al", "Al", "Al", "Al", "Al", "Al", "Al", "Al", "Al", "Al", "Al", "Al", "Al", "Al", "Al", "Al", "Al", "Al", "Al", "Al", "Al", "Al", "Al", "Al", "Al", "Al", "Al", "Al", "Al", "Al", "Al", "Al", "Al", "Al", "Al", "Al", "Al", "Al", "Al", "Al", "Al", "Al", "Al", "Al", "Al", "Al", "Al"], "cell": [[8.470856, 0.0, 0.0], [0.0, 8.470856, 0.0], [0.0, -1.976533, 22.169873]], "positions": [[0.696981, 6.229001, 17.336479], [2.10879, 0.177222, 16.872557], [0.696981, 1.940327, 18.605692], [2.10879, 4.371226, 19.00581], [0.696981, -1.684727, 19.921226], [2.10879, 0.599334, 20.554629], [0.696981, 2.985345, 21.175423], [2.10879, 5.308832, 21.767718], [0.696981, 1.181334, 0.428872], [2.10879, 3.50482, 1.021167], [0.696981, 5.890831, 1.641961], [2.10879, 8.174893, 2.275364], [0.696981, 2.118939, 3.190781], [2.10879, 4.549839, 3.590899], [0.696981, 6.312944, 5.324033], [2.10879, 0.261165, 4.860111], [0.696981, 2.576846, 16.02574], [2.10879, 4.871409, 15.406802], [0.696981, -1.206397, 14.759712], [2.10879, 1.113511, 14.11714], [0.696981, 3.477314, 13.383515], [2.10879, 5.834682, 12.773413], [0.696981, -0.284554, 12.097152], [2.10879, 2.055143, 11.438552], [0.696981, 4.435023, 10.758039], [2.10879, 6.774719, 10.099438], [0.696981, 0.655483, 9.423177], [2.10879, 3.012851, 8.813076], [0.696981, 5.376655, 8.079451], [2.10879, 7.696562, 7.436878], [0.696981, 1.618757, 6.789789], [2.10879, 3.913319, 6.170851], [3.5206, 6.229001, 17.336479], [4.932409, 0.177222, 16.872557], [3.5206, 1.940327, 18.605692], [4.932409, 4.371226, 19.00581], [3.5206, -1.684727, 19.921226], [4.932409, 0.599334, 20.554629], [3.5206, 2.985345, 21.175423], [4.932409, 5.308832, 21.767718], [3.5206, 1.181334, 0.428872], [4.932409, 3.50482, 1.021167], [3.5206, 5.890831, 1.641961], [4.932409, 8.174893, 2.275364], [3.5206, 2.118939, 3.190781], [4.932409, 4.549839, 3.590899], [3.5206, 6.312944, 5.324033], [4.932409, 0.261165, 4.860111], [3.5206, 2.576846, 16.02574], [4.932409, 4.871409, 15.406802], [3.5206, -1.206397, 14.759712], [4.932409, 1.113511, 14.11714], [3.5206, 3.477314, 13.383515], [4.932409, 5.834682, 12.773413], [3.5206, -0.284554, 12.097152], [4.932409, 2.055143, 11.438552], [3.5206, 4.435023, 10.758039], [4.932409, 6.774719, 10.099438], [3.5206, 0.655483, 9.423177], [4.932409, 3.012851, 8.813076], [3.5206, 5.376655, 8.079451], [4.932409, 7.696562, 7.436878], [3.5206, 1.618757, 6.789789], [4.932409, 3.913319, 6.170851], [6.344218, 6.229001, 17.336479], [7.756028, 0.177222, 16.872557], [6.344218, 1.940327, 18.605692], [7.756028, 4.371226, 19.00581], [6.344218, -1.684727, 19.921226], [7.756028, 0.599334, 20.554629], [6.344218, 2.985345, 21.175423], [7.756028, 5.308832, 21.767718], [6.344218, 1.181334, 0.428872], [7.756028, 3.50482, 1.021167], [6.344218, 5.890831, 1.641961], [7.756028, 8.174893, 2.275364], [6.344218, 2.118939, 3.190781], [7.756028, 4.549839, 3.590899], [6.344218, 6.312944, 5.324033], [7.756028, 0.261165, 4.860111], [6.344218, 2.576846, 16.02574], [7.756028, 4.871409, 15.406802], [6.344218, -1.206397, 14.759712], [7.756028, 1.113511, 14.11714], [6.344218, 3.477314, 13.383515], [7.756028, 5.834682, 12.773413], [6.344218, -0.284554, 12.097152], [7.756028, 2.055143, 11.438552], [6.344218, 4.435023, 10.758039], [7.756028, 6.774719, 10.099438], [6.344218, 0.655483, 9.423177], [7.756028, 3.012851, 8.813076], [6.344218, 5.376655, 8.079451], [7.756028, 7.696562, 7.436878], [6.344218, 1.618757, 6.789789], [7.756028, 3.913319, 6.170851]]}}, {"cell": "Σ9(221) tilt boundary with one Zn", "site": "in place of one Al, 0.0 Å from site 1, with like sites only 2.82 Å apart, 10 neighbours at 2.61–2.85 Å and the next at 3.85", "energy_from_the_grain_eV": -0.166, "k_mesh": [6, 6, 2], "energy_eV": -54659.233563792484, "stress_GPa": [[0.7774, -0.0, -0.0], [-0.0, 0.5156, -0.0271], [-0.0, -0.0271, 0.0627]], "total_site_moment_bohr_magnetons": 0.0, "start_made_by": "relaxation in the learned potential PET-OMat", "start_angstrom": {"symbols": ["Al", "Al", "Al", "Al", "Al", "Al", "Al", "Al", "Al", "Al", "Al", "Al", "Al", "Al", "Al", "Al", "Al", "Al", "Al", "Al", "Al", "Al", "Al", "Al", "Al", "Al", "Al", "Al", "Al", "Al", "Al", "Al", "Al", "Al", "Al", "Al", "Al", "Al", "Al", "Al", "Al", "Al", "Al", "Al", "Al", "Al", "Al", "Al", "Al", "Al", "Al", "Al", "Al", "Al", "Al", "Al", "Al", "Al", "Al", "Al", "Al", "Al", "Al", "Al", "Al", "Al", "Al", "Al", "Al", "Al", "Al", "Al", "Al", "Al", "Al", "Al", "Al", "Zn", "Al", "Al", "Al", "Al", "Al", "Al", "Al", "Al", "Al", "Al", "Al", "Al", "Al", "Al", "Al", "Al", "Al", "Al"], "cell": [[8.470856, 0.0, 0.0], [0.0, 8.470856, 0.0], [0.0, -1.976533, 22.169873]], "positions": [[0.698136, 6.227413, 17.343371], [2.109699, 0.179571, 16.889256], [0.697455, 1.964039, 18.615495], [2.108922, 4.392359, 19.031708], [0.697443, -1.651298, 19.925259], [2.109494, 0.629784, 20.564229], [0.695581, 3.00667, 21.201195], [2.107874, 5.336812, 21.773807], [0.697243, 1.216793, 0.437557], [2.107962, 3.528823, 1.041556], [0.692923, 5.915161, 1.667489], [2.108129, 8.206641, 2.276009], [0.68947, 2.14548, 3.23471], [2.110327, 4.567416, 3.598441], [0.694429, 6.292611, 5.330381], [2.108653, 0.244165, 4.863693], [0.698091, 2.566949, 16.024744], [2.109794, 4.865764, 15.410907], [0.697767, -1.210774, 14.766265], [2.109657, 1.10573, 14.115884], [0.697705, 3.470704, 13.382052], [2.109344, 5.827181, 12.77509], [0.697502, -0.294049, 12.095853], [2.109401, 2.046289, 11.436614], [0.697007, 4.424509, 10.753179], [2.107382, 6.76023, 10.096356], [0.696936, 0.646092, 9.421902], [2.108159, 3.00205, 8.807512], [0.691691, 5.355968, 8.057906], [2.108041, 7.685518, 7.442864], [0.694944, 1.608072, 6.782631], [2.110857, 3.893684, 6.163315], [3.521544, 6.227966, 17.344328], [4.933388, 0.179571, 16.889256], [3.521544, 1.965822, 18.614194], [4.934166, 4.392359, 19.031708], [3.521544, -1.654049, 19.927242], [4.933594, 0.629784, 20.564229], [3.521544, 3.00938, 21.193158], [4.935214, 5.336812, 21.773807], [3.521544, 1.212654, 0.43554], [4.935126, 3.528823, 1.041556], [3.521544, 5.918025, 1.655385], [4.934959, 8.206641, 2.276009], [3.521544, 2.139567, 3.227598], [4.932761, 4.567416, 3.598441], [3.521544, 6.30622, 5.337678], [4.934435, 0.244165, 4.863693], [3.521544, 2.567309, 16.024439], [4.933294, 4.865764, 15.410907], [3.521544, -1.211346, 14.765708], [4.933431, 1.10573, 14.115884], [3.521544, 3.470671, 13.382692], [4.933744, 5.827181, 12.77509], [3.521544, -0.294999, 12.095422], [4.933686, 2.046289, 11.436614], [3.521544, 4.424167, 10.755378], [4.935706, 6.76023, 10.096356], [3.521544, 0.644801, 9.423404], [4.934929, 3.00205, 8.807512], [3.521544, 5.362036, 8.07569], [4.935047, 7.685518, 7.442864], [3.521544, 1.603466, 6.789649], [4.932231, 3.893684, 6.163315], [6.344952, 6.227413, 17.343371], [7.756972, 0.178868, 16.890369], [6.345633, 1.964039, 18.615495], [7.756972, 4.391165, 19.029555], [6.345645, -1.651298, 19.925259], [7.756972, 0.630841, 20.570176], [6.347507, 3.00667, 21.201195], [7.756972, 5.336296, 21.771843], [6.345845, 1.216793, 0.437557], [7.756972, 3.532609, 1.069068], [6.350164, 5.915161, 1.667489], [7.756972, 8.210655, 2.268888], [6.353618, 2.14548, 3.23471], [7.756972, 4.595695, 3.583581], [6.348659, 6.292611, 5.330381], [7.756972, 0.236401, 4.860953], [6.344996, 2.566949, 16.024744], [7.756972, 4.865166, 15.411356], [6.345321, -1.210774, 14.766265], [7.756972, 1.105958, 14.115493], [6.345383, 3.470704, 13.382052], [7.756972, 5.82735, 12.776418], [6.345586, -0.294049, 12.095853], [7.756972, 2.047994, 11.432452], [6.346081, 4.424509, 10.753179], [7.756972, 6.760092, 10.096327], [6.346152, 0.646092, 9.421902], [7.756972, 3.006196, 8.793714], [6.351397, 5.355968, 8.057906], [7.756972, 7.684124, 7.440194], [6.348144, 1.608072, 6.782631], [7.756972, 3.888188, 6.092755]]}, "relaxed_by_dft_angstrom": {"symbols": ["Al", "Al", "Al", "Al", "Al", "Al", "Al", "Al", "Al", "Al", "Al", "Al", "Al", "Al", "Al", "Al", "Al", "Al", "Al", "Al", "Al", "Al", "Al", "Al", "Al", "Al", "Al", "Al", "Al", "Al", "Al", "Al", "Al", "Al", "Al", "Al", "Al", "Al", "Al", "Al", "Al", "Al", "Al", "Al", "Al", "Al", "Al", "Al", "Al", "Al", "Al", "Al", "Al", "Al", "Al", "Al", "Al", "Al", "Al", "Al", "Al", "Al", "Al", "Al", "Al", "Al", "Al", "Al", "Al", "Al", "Al", "Al", "Al", "Al", "Al", "Al", "Al", "Zn", "Al", "Al", "Al", "Al", "Al", "Al", "Al", "Al", "Al", "Al", "Al", "Al", "Al", "Al", "Al", "Al", "Al", "Al"], "cell": [[8.470856, 0.0, 0.0], [0.0, 8.470856, 0.0], [0.0, -1.976533, 22.169873]], "positions": [[0.698136, 6.227413, 17.343371], [2.109699, 0.179571, 16.889256], [0.697455, 1.964039, 18.615495], [2.108922, 4.392359, 19.031708], [0.697443, -1.651298, 19.925259], [2.109494, 0.629784, 20.564229], [0.695581, 3.00667, 21.201195], [2.107874, 5.336812, 21.773807], [0.697243, 1.216793, 0.437557], [2.107962, 3.528823, 1.041556], [0.692923, 5.915161, 1.667489], [2.108129, 8.206641, 2.276009], [0.68947, 2.14548, 3.23471], [2.110327, 4.567416, 3.598441], [0.694429, 6.292611, 5.330381], [2.108653, 0.244165, 4.863693], [0.698091, 2.566949, 16.024744], [2.109794, 4.865764, 15.410907], [0.697767, -1.210774, 14.766265], [2.109657, 1.10573, 14.115884], [0.697705, 3.470704, 13.382052], [2.109344, 5.827181, 12.77509], [0.697502, -0.294049, 12.095853], [2.109401, 2.046289, 11.436614], [0.697007, 4.424509, 10.753179], [2.107382, 6.76023, 10.096356], [0.696936, 0.646092, 9.421902], [2.108159, 3.00205, 8.807512], [0.691691, 5.355968, 8.057906], [2.108041, 7.685518, 7.442864], [0.694944, 1.608072, 6.782631], [2.110857, 3.893684, 6.163315], [3.521544, 6.227966, 17.344328], [4.933388, 0.179571, 16.889256], [3.521544, 1.965822, 18.614194], [4.934166, 4.392359, 19.031708], [3.521544, -1.654049, 19.927242], [4.933594, 0.629784, 20.564229], [3.521544, 3.00938, 21.193158], [4.935214, 5.336812, 21.773807], [3.521544, 1.212654, 0.43554], [4.935126, 3.528823, 1.041556], [3.521544, 5.918025, 1.655385], [4.934959, 8.206641, 2.276009], [3.521544, 2.139567, 3.227598], [4.932761, 4.567416, 3.598441], [3.521544, 6.30622, 5.337678], [4.934435, 0.244165, 4.863693], [3.521544, 2.567309, 16.024439], [4.933294, 4.865764, 15.410907], [3.521544, -1.211346, 14.765708], [4.933431, 1.10573, 14.115884], [3.521544, 3.470671, 13.382692], [4.933744, 5.827181, 12.77509], [3.521544, -0.294999, 12.095422], [4.933686, 2.046289, 11.436614], [3.521544, 4.424167, 10.755378], [4.935706, 6.76023, 10.096356], [3.521544, 0.644801, 9.423404], [4.934929, 3.00205, 8.807512], [3.521544, 5.362036, 8.07569], [4.935047, 7.685518, 7.442864], [3.521544, 1.603466, 6.789649], [4.932231, 3.893684, 6.163315], [6.344952, 6.227413, 17.343371], [7.756972, 0.178868, 16.890369], [6.345633, 1.964039, 18.615495], [7.756972, 4.391165, 19.029555], [6.345645, -1.651298, 19.925259], [7.756972, 0.630841, 20.570176], [6.347507, 3.00667, 21.201195], [7.756972, 5.336296, 21.771843], [6.345845, 1.216793, 0.437557], [7.756972, 3.532609, 1.069068], [6.350164, 5.915161, 1.667489], [7.756972, 8.210655, 2.268888], [6.353618, 2.14548, 3.23471], [7.756972, 4.595695, 3.583581], [6.348659, 6.292611, 5.330381], [7.756972, 0.236401, 4.860953], [6.344996, 2.566949, 16.024744], [7.756972, 4.865166, 15.411356], [6.345321, -1.210774, 14.766265], [7.756972, 1.105958, 14.115493], [6.345383, 3.470704, 13.382052], [7.756972, 5.82735, 12.776418], [6.345586, -0.294049, 12.095853], [7.756972, 2.047994, 11.432452], [6.346081, 4.424509, 10.753179], [7.756972, 6.760092, 10.096327], [6.346152, 0.646092, 9.421902], [7.756972, 3.006196, 8.793714], [6.351397, 5.355968, 8.057906], [7.756972, 7.684124, 7.440194], [6.348144, 1.608072, 6.782631], [7.756972, 3.888188, 6.092755]]}}, {"cell": "Σ9(221) tilt boundary with one Zn", "site": "in place of one Al, 0.1 Å from site 2, with like sites only 2.82 Å apart, 10 neighbours at 2.62–2.95 Å and the next at 3.92", "energy_from_the_grain_eV": -0.14, "k_mesh": [6, 6, 2], "energy_eV": -54659.20838054351, "stress_GPa": [[0.7399, -0.0, -0.0], [-0.0, 0.4902, 0.0067], [-0.0, 0.0067, -0.0265]], "total_site_moment_bohr_magnetons": 0.0, "start_made_by": "relaxation in the learned potential PET-OMat", "start_angstrom": {"symbols": ["Al", "Al", "Al", "Al", "Al", "Al", "Al", "Al", "Al", "Al", "Al", "Al", "Al", "Al", "Al", "Al", "Al", "Al", "Al", "Al", "Al", "Al", "Al", "Al", "Al", "Al", "Al", "Al", "Al", "Al", "Al", "Al", "Al", "Al", "Al", "Al", "Al", "Al", "Al", "Al", "Al", "Al", "Al", "Al", "Al", "Al", "Al", "Al", "Al", "Al", "Al", "Al", "Al", "Al", "Al", "Al", "Al", "Al", "Al", "Al", "Al", "Al", "Al", "Al", "Al", "Al", "Al", "Al", "Al", "Al", "Al", "Al", "Al", "Al", "Al", "Zn", "Al", "Al", "Al", "Al", "Al", "Al", "Al", "Al", "Al", "Al", "Al", "Al", "Al", "Al", "Al", "Al", "Al", "Al", "Al", "Al"], "cell": [[8.470856, 0.0, 0.0], [0.0, 8.470856, 0.0], [0.0, -1.976533, 22.169873]], "positions": [[0.698805, 6.234755, 17.344553], [2.109677, 0.184213, 16.879301], [0.698079, 1.949209, 18.616792], [2.108949, 4.381745, 19.021032], [0.697797, -1.669856, 19.92986], [2.110568, 0.611559, 20.567478], [0.697868, 2.998635, 21.190465], [2.107819, 5.324377, 21.779736], [0.698244, 1.195449, 0.439972], [2.110151, 3.518612, 1.033327], [0.689685, 5.909762, 1.658585], [2.099306, 8.193267, 2.287758], [0.69621, 2.127841, 3.208086], [2.110583, 4.566044, 3.597952], [0.69991, 6.306317, 5.341025], [2.110467, 0.254227, 4.864003], [0.697693, 2.579304, 16.031186], [2.109787, 4.874941, 15.412414], [0.697795, -1.204597, 14.764485], [2.109747, 1.115447, 14.120411], [0.697829, 3.478754, 13.387265], [2.10986, 5.835404, 12.776552], [0.697772, -0.284374, 12.098624], [2.109511, 2.054572, 11.440572], [0.6974, 4.433091, 10.759773], [2.109101, 6.772914, 10.101897], [0.697016, 0.655212, 9.420311], [2.106718, 3.007967, 8.810749], [0.697062, 5.373872, 8.080337], [2.108855, 7.69419, 7.443047], [0.688026, 1.605864, 6.76947], [2.110201, 3.903997, 6.172326], [3.521544, 6.234211, 17.345052], [4.933411, 0.184213, 16.879301], [3.521544, 1.949992, 18.616435], [4.934138, 4.381745, 19.021032], [3.521544, -1.672291, 19.930905], [4.932519, 0.611559, 20.567478], [3.521544, 2.999096, 21.188075], [4.935269, 5.324377, 21.779736], [3.521544, 1.192105, 0.441574], [4.932936, 3.518612, 1.033327], [3.521544, 5.91415, 1.653688], [4.943781, 8.193267, 2.287758], [3.521544, 2.133294, 3.204963], [4.932505, 4.566044, 3.597952], [3.521544, 6.309433, 5.340438], [4.93262, 0.254227, 4.864003], [3.521544, 2.579633, 16.03129], [4.9333, 4.874941, 15.412414], [3.521544, -1.20415, 14.765139], [4.93334, 1.115447, 14.120411], [3.521544, 3.47862, 13.386818], [4.933228, 5.835404, 12.776552], [3.521544, -0.284696, 12.099801], [4.933577, 2.054572, 11.440572], [3.521544, 4.431771, 10.758514], [4.933986, 6.772914, 10.101897], [3.521544, 0.654584, 9.425273], [4.936369, 3.007967, 8.810749], [3.521544, 5.372282, 8.082515], [4.934233, 7.69419, 7.443047], [3.521544, 1.612627, 6.791272], [4.932887, 3.903997, 6.172326], [6.344282, 6.234755, 17.344553], [7.756972, 0.183916, 16.878642], [6.345008, 1.949209, 18.616792], [7.756972, 4.380053, 19.008568], [6.34529, -1.669856, 19.92986], [7.756972, 0.612718, 20.567124], [6.345219, 2.998635, 21.190465], [7.756972, 5.320901, 21.769026], [6.344844, 1.195449, 0.439972], [7.756972, 3.513514, 1.033728], [6.353403, 5.909762, 1.658585], [7.756972, 8.176065, 2.231356], [6.346878, 2.127841, 3.208086], [7.756972, 4.553376, 3.600728], [6.343178, 6.306317, 5.341025], [7.756972, 0.225253, 4.793799], [6.345394, 2.579304, 16.031186], [7.756972, 4.874938, 15.41293], [6.345293, -1.204597, 14.764485], [7.756972, 1.115266, 14.120697], [6.345258, 3.478754, 13.387265], [7.756972, 5.835945, 12.775635], [6.345315, -0.284374, 12.098624], [7.756972, 2.054588, 11.441521], [6.345687, 4.433091, 10.759773], [7.756972, 6.774397, 10.096556], [6.346072, 0.655212, 9.420311], [7.756972, 3.007481, 8.811952], [6.346026, 5.373872, 8.080337], [7.756972, 7.699974, 7.425695], [6.355061, 1.605864, 6.76947], [7.756972, 3.907527, 6.176726]]}, "relaxed_by_dft_angstrom": {"symbols": ["Al", "Al", "Al", "Al", "Al", "Al", "Al", "Al", "Al", "Al", "Al", "Al", "Al", "Al", "Al", "Al", "Al", "Al", "Al", "Al", "Al", "Al", "Al", "Al", "Al", "Al", "Al", "Al", "Al", "Al", "Al", "Al", "Al", "Al", "Al", "Al", "Al", "Al", "Al", "Al", "Al", "Al", "Al", "Al", "Al", "Al", "Al", "Al", "Al", "Al", "Al", "Al", "Al", "Al", "Al", "Al", "Al", "Al", "Al", "Al", "Al", "Al", "Al", "Al", "Al", "Al", "Al", "Al", "Al", "Al", "Al", "Al", "Al", "Al", "Al", "Zn", "Al", "Al", "Al", "Al", "Al", "Al", "Al", "Al", "Al", "Al", "Al", "Al", "Al", "Al", "Al", "Al", "Al", "Al", "Al", "Al"], "cell": [[8.470856, 0.0, 0.0], [0.0, 8.470856, 0.0], [0.0, -1.976533, 22.169873]], "positions": [[0.697493, 6.229153, 17.346298], [2.1092, 0.1799, 16.880106], [0.698383, 1.949725, 18.615076], [2.109522, 4.381522, 19.025495], [0.698549, -1.669541, 19.93086], [2.1088, 0.614906, 20.570523], [0.69742, 3.001846, 21.195016], [2.111411, 5.324827, 21.777244], [0.695963, 1.198876, 0.438058], [2.107047, 3.521882, 1.037155], [0.684607, 5.922505, 1.666306], [2.095872, 8.198285, 2.281923], [0.695111, 2.12166, 3.211613], [2.107485, 4.564131, 3.594409], [0.701375, 6.299587, 5.342278], [2.115702, 0.243328, 4.864852], [0.697177, 2.579739, 16.030292], [2.10984, 4.874522, 15.410661], [0.697758, -1.202467, 14.767267], [2.109051, 1.114365, 14.122835], [0.697916, 3.477034, 13.385384], [2.109811, 5.83599, 12.777014], [0.697392, -0.283856, 12.100098], [2.109105, 2.054056, 11.439225], [0.697289, 4.435227, 10.759797], [2.109179, 6.775033, 10.101344], [0.696426, 0.655249, 9.41795], [2.106072, 3.008406, 8.81023], [0.696953, 5.374126, 8.081684], [2.109458, 7.693388, 7.443506], [0.686912, 1.603039, 6.761552], [2.10834, 3.901295, 6.170135], [3.521544, 6.229958, 17.346973], [4.933887, 0.1799, 16.880106], [3.521544, 1.949197, 18.616284], [4.933565, 4.381522, 19.025495], [3.521544, -1.6669, 19.930515], [4.934288, 0.614906, 20.570523], [3.521544, 2.997555, 21.192983], [4.931676, 5.324827, 21.777244], [3.521544, 1.196932, 0.443152], [4.936041, 3.521882, 1.037155], [3.521544, 5.914304, 1.655672], [4.947216, 8.198285, 2.281923], [3.521544, 2.126997, 3.204767], [4.935603, 4.564131, 3.594409], [3.521544, 6.299588, 5.346168], [4.927385, 0.243328, 4.864852], [3.521544, 2.578918, 16.030391], [4.933248, 4.874522, 15.410661], [3.521544, -1.203119, 14.767117], [4.934036, 1.114365, 14.122835], [3.521544, 3.476124, 13.385244], [4.933277, 5.83599, 12.777014], [3.521544, -0.283618, 12.102116], [4.933983, 2.054056, 11.439225], [3.521544, 4.433872, 10.758859], [4.933909, 6.775033, 10.101344], [3.521544, 0.65554, 9.425075], [4.937015, 3.008406, 8.81023], [3.521544, 5.369518, 8.082698], [4.93363, 7.693388, 7.443506], [3.521544, 1.612944, 6.789041], [4.934747, 3.901295, 6.170135], [6.345595, 6.229153, 17.346298], [7.756972, 0.179818, 16.88207], [6.344705, 1.949725, 18.615076], [7.756972, 4.380134, 19.022824], [6.344539, -1.669541, 19.93086], [7.756972, 0.613668, 20.565935], [6.345668, 3.001846, 21.195016], [7.756972, 5.327412, 21.775985], [6.347124, 1.198876, 0.438058], [7.756972, 3.52428, 1.031055], [6.358481, 5.922505, 1.666306], [7.756972, 8.207275, 2.202215], [6.347977, 2.12166, 3.211613], [7.756972, 4.546753, 3.601464], [6.341712, 6.299587, 5.342278], [7.756972, 0.20529, 4.776339], [6.345911, 2.579739, 16.030292], [7.756972, 4.875429, 15.409656], [6.345329, -1.202467, 14.767267], [7.756972, 1.114812, 14.122942], [6.345171, 3.477034, 13.385384], [7.756972, 5.83735, 12.775954], [6.345695, -0.283856, 12.100098], [7.756972, 2.05342, 11.440443], [6.345798, 4.435227, 10.759797], [7.756972, 6.777214, 10.096019], [6.346661, 0.655249, 9.41795], [7.756972, 3.008507, 8.811248], [6.346135, 5.374126, 8.081684], [7.756972, 7.698779, 7.423636], [6.356176, 1.603039, 6.761552], [7.756972, 3.908575, 6.177913]]}}, {"cell": "Σ9(221) tilt boundary with one Zn", "site": "in place of one Al, 0.0 Å from site 6, with like sites only 2.82 Å apart, 11 neighbours at 2.73–2.84 Å and the next at 3.73", "energy_from_the_grain_eV": -0.068, "k_mesh": [6, 6, 2], "energy_eV": -54659.13676823771, "stress_GPa": [[0.7407, -0.0, -0.0], [-0.0, 0.5379, -0.0837], [-0.0, -0.0837, -0.1148]], "total_site_moment_bohr_magnetons": 0.0, "start_made_by": "relaxation in the learned potential PET-OMat", "start_angstrom": {"symbols": ["Al", "Al", "Al", "Al", "Al", "Zn", "Al", "Al", "Al", "Al", "Al", "Al", "Al", "Al", "Al", "Al", "Al", "Al", "Al", "Al", "Al", "Al", "Al", "Al", "Al", "Al", "Al", "Al", "Al", "Al", "Al", "Al", "Al", "Al", "Al", "Al", "Al", "Al", "Al", "Al", "Al", "Al", "Al", "Al", "Al", "Al", "Al", "Al", "Al", "Al", "Al", "Al", "Al", "Al", "Al", "Al", "Al", "Al", "Al", "Al", "Al", "Al", "Al", "Al", "Al", "Al", "Al", "Al", "Al", "Al", "Al", "Al", "Al", "Al", "Al", "Al", "Al", "Al", "Al", "Al", "Al", "Al", "Al", "Al", "Al", "Al", "Al", "Al", "Al", "Al", "Al", "Al", "Al", "Al", "Al", "Al"], "cell": [[8.470856, 0.0, 0.0], [0.0, 8.470856, 0.0], [0.0, -1.976533, 22.169873]], "positions": [[0.699033, 6.221828, 17.346976], [2.109734, 0.175511, 16.857369], [0.707502, 1.91348, 18.619307], [2.109734, 4.359876, 19.010629], [0.70293, -1.658686, 19.922999], [2.109734, 0.598127, 20.551424], [0.701532, 2.992127, 21.175932], [2.109734, 5.323011, 21.762212], [0.700828, 1.190777, 0.433927], [2.109734, 3.515661, 1.021415], [0.699127, 5.900266, 1.639893], [2.109734, 8.181791, 2.28012], [0.698206, 2.129348, 3.196352], [2.109734, 4.559293, 3.592391], [0.697853, 6.321648, 5.326029], [2.109734, 0.269639, 4.864152], [0.696804, 2.578976, 16.038919], [2.109734, 4.87013, 15.411781], [0.696915, -1.209859, 14.765113], [2.109734, 1.115393, 14.124913], [0.697928, 3.476667, 13.39007], [2.109734, 5.83538, 12.778234], [0.698084, -0.282373, 12.104477], [2.109734, 2.056876, 11.443872], [0.697797, 4.437748, 10.763605], [2.109734, 6.778604, 10.104808], [0.697955, 0.659506, 9.42822], [2.109734, 3.017923, 8.81793], [0.697845, 5.382219, 8.083621], [2.109734, 7.701447, 7.440726], [0.698162, 1.625796, 6.795212], [2.109734, 3.921202, 6.173437], [3.520436, 6.221828, 17.346976], [4.933645, 0.172656, 16.875216], [3.511967, 1.91348, 18.619307], [4.929412, 4.365194, 19.015135], [3.516539, -1.658686, 19.922999], [4.930157, 0.610152, 20.573636], [3.517937, 2.992127, 21.175932], [4.930353, 5.322906, 21.765786], [3.518641, 1.190777, 0.433927], [4.933364, 3.513861, 1.025293], [3.520342, 5.900266, 1.639893], [4.933245, 8.179516, 2.282369], [3.521263, 2.129348, 3.196352], [4.9333, 4.560222, 3.593532], [3.521616, 6.321648, 5.326029], [4.933873, 0.270851, 4.865122], [3.522665, 2.578976, 16.038919], [4.933571, 4.870333, 15.412597], [3.522554, -1.209859, 14.765113], [4.933128, 1.113839, 14.12544], [3.521541, 3.476667, 13.39007], [4.933505, 5.835498, 12.778669], [3.521385, -0.282373, 12.104477], [4.933264, 2.057098, 11.444225], [3.521672, 4.437748, 10.763605], [4.933476, 6.778573, 10.104787], [3.521514, 0.659506, 9.42822], [4.93325, 3.017917, 8.817847], [3.521624, 5.382219, 8.083621], [4.933038, 7.701719, 7.440865], [3.521307, 1.625796, 6.795212], [4.933227, 3.920264, 6.173692], [6.345162, 6.222383, 17.345832], [7.75668, 0.172656, 16.875216], [6.345162, 1.931959, 18.614528], [7.760913, 4.365194, 19.015135], [6.345162, -1.669419, 19.924117], [7.760168, 0.610152, 20.573636], [6.345162, 2.99712, 21.176441], [7.759972, 5.322906, 21.765786], [6.345162, 1.185743, 0.43546], [7.756961, 3.513861, 1.025293], [6.345162, 5.898335, 1.638299], [7.75708, 8.179516, 2.282369], [6.345162, 2.127209, 3.189623], [7.757025, 4.560222, 3.593532], [6.345162, 6.321458, 5.327808], [7.756452, 0.270851, 4.865122], [6.345162, 2.576377, 16.035637], [7.756754, 4.870333, 15.412597], [6.345162, -1.208973, 14.766011], [7.757197, 1.113839, 14.12544], [6.345162, 3.476689, 13.390169], [7.75682, 5.835498, 12.778669], [6.345162, -0.282255, 12.10388], [7.757061, 2.057098, 11.444225], [6.345162, 4.437563, 10.763825], [7.756849, 6.778573, 10.104787], [6.345162, 0.659692, 9.428687], [7.757075, 3.017917, 8.817847], [6.345162, 5.382264, 8.083301], [7.757287, 7.701719, 7.440865], [6.345162, 1.625853, 6.79636], [7.757098, 3.920264, 6.173692]]}, "relaxed_by_dft_angstrom": {"symbols": ["Al", "Al", "Al", "Al", "Al", "Zn", "Al", "Al", "Al", "Al", "Al", "Al", "Al", "Al", "Al", "Al", "Al", "Al", "Al", "Al", "Al", "Al", "Al", "Al", "Al", "Al", "Al", "Al", "Al", "Al", "Al", "Al", "Al", "Al", "Al", "Al", "Al", "Al", "Al", "Al", "Al", "Al", "Al", "Al", "Al", "Al", "Al", "Al", "Al", "Al", "Al", "Al", "Al", "Al", "Al", "Al", "Al", "Al", "Al", "Al", "Al", "Al", "Al", "Al", "Al", "Al", "Al", "Al", "Al", "Al", "Al", "Al", "Al", "Al", "Al", "Al", "Al", "Al", "Al", "Al", "Al", "Al", "Al", "Al", "Al", "Al", "Al", "Al", "Al", "Al", "Al", "Al", "Al", "Al", "Al", "Al"], "cell": [[8.470856, 0.0, 0.0], [0.0, 8.470856, 0.0], [0.0, -1.976533, 22.169873]], "positions": [[0.696941, 6.227021, 17.34939], [2.109734, 0.174408, 16.856546], [0.710024, 1.912619, 18.621583], [2.109734, 4.363241, 18.998122], [0.70712, -1.657299, 19.924797], [2.109734, 0.605222, 20.560949], [0.700344, 2.986308, 21.174861], [2.109734, 5.3109, 21.758918], [0.701915, 1.191963, 0.430795], [2.109734, 3.511369, 1.010412], [0.698083, 5.89765, 1.63528], [2.109734, 8.185252, 2.271872], [0.698197, 2.129744, 3.191834], [2.109734, 4.559461, 3.588611], [0.698489, 6.320527, 5.332776], [2.109734, 0.26811, 4.860179], [0.696544, 2.580384, 16.041074], [2.109734, 4.870683, 15.417731], [0.69698, -1.207113, 14.767876], [2.109734, 1.117343, 14.126309], [0.697779, 3.475672, 13.391631], [2.109734, 5.835256, 12.782277], [0.698393, -0.282998, 12.106426], [2.109734, 2.05699, 11.443683], [0.698102, 4.438579, 10.76493], [2.109734, 6.778062, 10.104839], [0.698218, 0.659343, 9.429579], [2.109734, 3.019243, 8.818485], [0.698088, 5.380822, 8.082724], [2.109734, 7.702545, 7.441454], [0.698753, 1.62316, 6.794909], [2.109734, 3.917306, 6.17157], [3.522527, 6.227021, 17.34939], [4.933257, 0.175056, 16.882141], [3.509445, 1.912619, 18.621583], [4.928028, 4.367449, 19.01331], [3.512349, -1.657299, 19.924797], [4.931041, 0.610088, 20.572513], [3.519125, 2.986308, 21.174861], [4.929605, 5.320257, 21.76195], [3.517553, 1.191963, 0.430795], [4.93583, 3.511944, 1.028295], [3.521386, 5.89765, 1.63528], [4.931539, 8.184288, 2.275901], [3.521271, 2.129744, 3.191834], [4.93331, 4.563529, 3.593735], [3.520979, 6.320527, 5.332776], [4.932849, 0.270095, 4.861445], [3.522925, 2.580384, 16.041074], [4.932906, 4.871621, 15.412418], [3.522489, -1.207113, 14.767876], [4.932604, 1.114343, 14.128948], [3.52169, 3.475672, 13.391631], [4.933073, 5.835688, 12.779755], [3.521076, -0.282998, 12.106426], [4.933399, 2.05558, 11.445093], [3.521367, 4.438579, 10.76493], [4.932657, 6.778491, 10.103574], [3.521251, 0.659343, 9.429579], [4.933032, 3.018106, 8.819185], [3.52138, 5.380822, 8.082724], [4.932877, 7.701865, 7.440854], [3.520716, 1.62316, 6.794909], [4.933308, 3.916091, 6.173609], [6.345162, 6.223035, 17.342929], [7.757067, 0.175056, 16.882141], [6.345162, 1.935905, 18.616545], [7.762297, 4.367449, 19.01331], [6.345162, -1.670185, 19.920088], [7.759284, 0.610088, 20.572513], [6.345162, 2.99348, 21.179152], [7.76072, 5.320257, 21.76195], [6.345162, 1.184353, 0.431304], [7.754495, 3.511944, 1.028295], [6.345162, 5.900281, 1.63829], [7.758786, 8.184288, 2.275901], [6.345162, 2.128141, 3.191749], [7.757014, 4.563529, 3.593735], [6.345162, 6.322483, 5.332883], [7.757475, 0.270095, 4.861445], [6.345162, 2.578259, 16.037701], [7.757419, 4.871621, 15.412418], [6.345162, -1.205248, 14.767512], [7.757721, 1.114343, 14.128948], [6.345162, 3.475754, 13.39055], [7.757252, 5.835688, 12.779755], [6.345162, -0.283272, 12.105459], [7.756925, 2.05558, 11.445093], [6.345162, 4.438324, 10.765005], [7.757668, 6.778491, 10.103574], [6.345162, 0.659186, 9.429124], [7.757293, 3.018106, 8.819185], [6.345162, 5.381447, 8.082901], [7.757447, 7.701865, 7.440854], [6.345162, 1.622918, 6.795581], [7.757017, 3.916091, 6.173609]]}}, {"cell": "Σ9(221) tilt boundary with one Zn", "site": "interstitial, with like sites only 2.81 Å apart, 8 neighbours at 2.41–2.71 Å and the next at 3.51", "energy_from_the_grain_eV": 0.277, "k_mesh": [6, 6, 2], "energy_eV": -55199.17630705316, "stress_GPa": [[0.1983, -0.0, -0.0], [-0.0, 0.0414, -0.092], [-0.0, -0.092, -0.8521]], "total_site_moment_bohr_magnetons": 0.0, "start_made_by": "relaxation in the learned potential PET-OMat", "start_angstrom": {"symbols": ["Al", "Al", "Al", "Al", "Al", "Al", "Al", "Al", "Al", "Al", "Al", "Al", "Al", "Al", "Al", "Al", "Al", "Al", "Al", "Al", "Al", "Al", "Al", "Al", "Al", "Al", "Al", "Al", "Al", "Al", "Al", "Al", "Al", "Al", "Al", "Al", "Al", "Al", "Al", "Al", "Al", "Al", "Al", "Al", "Al", "Al", "Al", "Al", "Al", "Al", "Al", "Al", "Al", "Al", "Al", "Al", "Al", "Al", "Al", "Al", "Al", "Al", "Al", "Al", "Al", "Al", "Al", "Al", "Al", "Al", "Al", "Al", "Al", "Al", "Al", "Al", "Al", "Al", "Al", "Al", "Al", "Al", "Al", "Al", "Al", "Al", "Al", "Al", "Al", "Al", "Al", "Al", "Al", "Al", "Al", "Al", "Zn"], "cell": [[8.470856, 0.0, 0.0], [0.0, 8.470856, 0.0], [0.0, -1.976533, 22.169873]], "positions": [[0.652577, 6.228236, 17.312186], [2.109264, 0.460517, 16.408663], [0.686225, 1.686231, 18.656296], [2.109264, 4.092623, 18.801656], [0.642138, -2.151428, 20.046439], [2.109264, 0.399182, 20.864255], [0.683292, 2.762771, 21.172015], [2.109264, 5.005781, 21.903661], [0.684932, 0.868344, 0.508512], [2.109264, 3.314832, 1.12704], [0.69185, 5.61827, 1.747479], [2.109264, 7.876034, 2.427203], [0.694786, 1.91491, 3.075904], [2.109264, 4.289376, 3.6773], [0.694302, 6.412334, 5.036137], [2.109264, 0.385981, 4.915403], [0.679133, 2.814532, 16.16653], [2.109264, 5.023827, 15.369289], [0.686009, -1.082252, 14.692932], [2.109264, 1.363527, 13.984537], [0.687053, 3.647885, 13.397364], [2.109264, 5.994263, 12.748528], [0.690837, -0.099881, 12.085364], [2.109264, 2.243595, 11.39759], [0.696543, 4.606051, 10.76307], [2.109264, 6.965627, 10.120886], [0.695949, 0.823648, 9.404], [2.109264, 3.18746, 8.825329], [0.695721, 5.579594, 8.123393], [2.109264, 7.840025, 7.414527], [0.697082, 1.816037, 6.80189], [2.109264, 4.168175, 6.264121], [3.565951, 6.228236, 17.312186], [4.928934, 0.24338, 16.714797], [3.532303, 1.686231, 18.656296], [4.944161, 4.145114, 18.740207], [3.57639, -2.151428, 20.046439], [4.938317, 0.267464, 20.599126], [3.535236, 2.762771, 21.172015], [4.958366, 4.998526, 21.933983], [3.533596, 0.868344, 0.508512], [4.935944, 3.265348, 1.002986], [3.526677, 5.61827, 1.747479], [4.937323, 7.870376, 2.453315], [3.523742, 1.91491, 3.075904], [4.933437, 4.261634, 3.642683], [3.524225, 6.412334, 5.036137], [4.935106, 0.390463, 4.924527], [3.539395, 2.814532, 16.16653], [4.963453, 5.01561, 15.357064], [3.532519, -1.082252, 14.692932], [4.930302, 1.314479, 14.138074], [3.531474, 3.647885, 13.397364], [4.939154, 5.99538, 12.734493], [3.527691, -0.099881, 12.085364], [4.933294, 2.226863, 11.432824], [3.521985, 4.606051, 10.76307], [4.935521, 6.965945, 10.114767], [3.522579, 0.823648, 9.404], [4.933228, 3.183314, 8.832958], [3.522807, 5.579594, 8.123393], [4.934085, 7.837547, 7.412628], [3.521445, 1.816037, 6.80189], [4.932963, 4.17113, 6.248741], [6.344692, 6.348039, 17.342719], [7.760449, 0.24338, 16.714797], [6.344692, 1.664847, 18.653264], [7.745222, 4.145114, 18.740207], [6.344692, -2.07888, 20.002046], [7.751067, 0.267464, 20.599126], [6.344692, 2.731793, 21.16646], [7.731018, 4.998526, 21.933983], [6.344692, 0.871589, 0.503249], [7.753439, 3.265348, 1.002986], [6.344692, 5.599825, 1.751737], [7.752061, 7.870376, 2.453315], [6.344692, 1.912699, 3.060739], [7.755947, 4.261634, 3.642683], [6.344692, 6.410785, 5.013468], [7.754278, 0.390463, 4.924527], [6.344692, 2.749701, 16.156753], [7.725931, 5.01561, 15.357064], [6.344692, -1.07097, 14.69515], [7.759081, 1.314479, 14.138074], [6.344692, 3.620313, 13.39582], [7.75023, 5.99538, 12.734493], [6.344692, -0.089917, 12.098468], [7.75609, 2.226863, 11.432824], [6.344692, 4.601783, 10.762372], [7.753863, 6.965945, 10.114767], [6.344692, 0.824438, 9.405892], [7.756155, 3.183314, 8.832958], [6.344692, 5.576511, 8.121023], [7.755299, 7.837547, 7.412628], [6.344692, 1.819703, 6.804709], [7.756421, 4.17113, 6.248741], [2.109264, -0.605918, 18.634103]]}, "relaxed_by_dft_angstrom": {"symbols": ["Al", "Al", "Al", "Al", "Al", "Al", "Al", "Al", "Al", "Al", "Al", "Al", "Al", "Al", "Al", "Al", "Al", "Al", "Al", "Al", "Al", "Al", "Al", "Al", "Al", "Al", "Al", "Al", "Al", "Al", "Al", "Al", "Al", "Al", "Al", "Al", "Al", "Al", "Al", "Al", "Al", "Al", "Al", "Al", "Al", "Al", "Al", "Al", "Al", "Al", "Al", "Al", "Al", "Al", "Al", "Al", "Al", "Al", "Al", "Al", "Al", "Al", "Al", "Al", "Al", "Al", "Al", "Al", "Al", "Al", "Al", "Al", "Al", "Al", "Al", "Al", "Al", "Al", "Al", "Al", "Al", "Al", "Al", "Al", "Al", "Al", "Al", "Al", "Al", "Al", "Al", "Al", "Al", "Al", "Al", "Al", "Zn"], "cell": [[8.470856, 0.0, 0.0], [0.0, 8.470856, 0.0], [0.0, -1.976533, 22.169873]], "positions": [[0.646834, 6.244573, 17.307946], [2.109264, 0.457011, 16.476611], [0.683031, 1.681088, 18.664924], [2.109264, 4.088971, 18.766666], [0.638803, -2.144131, 20.032596], [2.109264, 0.387825, 20.835395], [0.683537, 2.770181, 21.164987], [2.109264, 5.016903, 21.889587], [0.686971, 0.876043, 0.51242], [2.109264, 3.311517, 1.106444], [0.693558, 5.63054, 1.732699], [2.109264, 7.879346, 2.441153], [0.694543, 1.913233, 3.101213], [2.109264, 4.301551, 3.65704], [0.694608, 6.429151, 5.062525], [2.109264, 0.397986, 4.919576], [0.680204, 2.80564, 16.179283], [2.109264, 5.015794, 15.379829], [0.688559, -1.076218, 14.700186], [2.109264, 1.353226, 14.011116], [0.69029, 3.644925, 13.394313], [2.109264, 5.996936, 12.751193], [0.69293, -0.10855, 12.08277], [2.109264, 2.233578, 11.401917], [0.696456, 4.60459, 10.761931], [2.109264, 6.952472, 10.1078], [0.696441, 0.812115, 9.402823], [2.109264, 3.184675, 8.82356], [0.696115, 5.566328, 8.10543], [2.109264, 7.827481, 7.40651], [0.697155, 1.80921, 6.804859], [2.109264, 4.147662, 6.248659], [3.571693, 6.244573, 17.307946], [4.931631, 0.261951, 16.740741], [3.535497, 1.681088, 18.664924], [4.950259, 4.137629, 18.711425], [3.579725, -2.144131, 20.032596], [4.939278, 0.270912, 20.612133], [3.53499, 2.770181, 21.164987], [4.954899, 5.011396, 21.92138], [3.531557, 0.876043, 0.51242], [4.933437, 3.275798, 1.005022], [3.52497, 5.63054, 1.732699], [4.93723, 7.870137, 2.461259], [3.523985, 1.913233, 3.101213], [4.929902, 4.278584, 3.631251], [3.52392, 6.429151, 5.062525], [4.935677, 0.402285, 4.92606], [3.538324, 2.80564, 16.179283], [4.959435, 5.00927, 15.364016], [3.529969, -1.076218, 14.700186], [4.929575, 1.31371, 14.135826], [3.528237, 3.644925, 13.394313], [4.938232, 5.995819, 12.743471], [3.525598, -0.10855, 12.08277], [4.931609, 2.22072, 11.431537], [3.522071, 4.60459, 10.761931], [4.934932, 6.954808, 10.104161], [3.522087, 0.812115, 9.402823], [4.932385, 3.181279, 8.831586], [3.522413, 5.566328, 8.10543], [4.934857, 7.825765, 7.402887], [3.521373, 1.80921, 6.804859], [4.934239, 4.151729, 6.238622], [6.344692, 6.355489, 17.336825], [7.757753, 0.261951, 16.740741], [6.344692, 1.657416, 18.662466], [7.739125, 4.137629, 18.711425], [6.344692, -2.068749, 19.993406], [7.750105, 0.270912, 20.612133], [6.344692, 2.746403, 21.161734], [7.734484, 5.011396, 21.92138], [6.344692, 0.88373, 0.507768], [7.755947, 3.275798, 1.005022], [6.344692, 5.610845, 1.738158], [7.752154, 7.870137, 2.461259], [6.344692, 1.911388, 3.085904], [7.759482, 4.278584, 3.631251], [6.344692, 6.428037, 5.029564], [7.753706, 0.402285, 4.92606], [6.344692, 2.751594, 16.168457], [7.729948, 5.00927, 15.364016], [6.344692, -1.064023, 14.703342], [7.759809, 1.31371, 14.135826], [6.344692, 3.621644, 13.39283], [7.751152, 5.995819, 12.743471], [6.344692, -0.100254, 12.096652], [7.757775, 2.22072, 11.431537], [6.344692, 4.60072, 10.762402], [7.754452, 6.954808, 10.104161], [6.344692, 0.812843, 9.40775], [7.756999, 3.181279, 8.831586], [6.344692, 5.56283, 8.106675], [7.754527, 7.825765, 7.402887], [6.344692, 1.810489, 6.809092], [7.755145, 4.151729, 6.238622], [2.109264, -0.62148, 18.632684]]}}, {"cell": "clean Σ5(100) twist boundary", "dft_version": "0.2.0", "k_mesh": [6, 6, 3], "energy_eV": -54036.166328164334, "stress_GPa": [[-0.0822, -0.0, -0.0], [-0.0, -0.0822, -0.0], [-0.0, -0.0, 0.0607]], "total_site_moment_bohr_magnetons": 0.0, "start_made_by": "relaxation in the learned potential PET-OMat", "start_angstrom": {"symbols": ["Al", "Al", "Al", "Al", "Al", "Al", "Al", "Al", "Al", "Al", "Al", "Al", "Al", "Al", "Al", "Al", "Al", "Al", "Al", "Al", "Al", "Al", "Al", "Al", "Al", "Al", "Al", "Al", "Al", "Al", "Al", "Al", "Al", "Al", "Al", "Al", "Al", "Al", "Al", "Al", "Al", "Al", "Al", "Al", "Al", "Al", "Al", "Al", "Al", "Al", "Al", "Al", "Al", "Al", "Al", "Al", "Al", "Al", "Al", "Al", "Al", "Al", "Al", "Al", "Al", "Al", "Al", "Al", "Al", "Al", "Al", "Al", "Al", "Al", "Al", "Al", "Al", "Al", "Al", "Al", "Al", "Al", "Al", "Al", "Al", "Al", "Al", "Al", "Al", "Al", "Al", "Al", "Al", "Al", "Al", "Al", "Al", "Al", "Al", "Al"], "cell": [[8.470856, -2.823619, 0.0], [2.823619, 8.470856, 0.0], [0.0, 0.0, 20.58118]], "positions": [[8.517348, 2.844556, 16.66995], [2.781932, 2.82742, 16.66995], [2.834589, 5.615518, 16.66995], [8.473259, -2.81125, 16.311256], [8.464691, 0.056458, 16.66995], [9.920621, 4.264508, 18.564726], [4.254542, 4.212245, 18.564726], [7.044739, 1.459731, 18.564726], [1.37866, 1.407468, 18.564726], [9.885069, 1.424179, 18.669781], [8.473259, -2.81125, 0.010575], [8.441166, 0.01329, 0.010575], [8.47418, 2.868081, 0.010575], [2.8251, 2.803895, 0.010575], [2.858114, 5.658686, 0.010575], [1.37866, 1.407468, 2.037605], [9.885069, 1.424179, 1.93255], [9.920621, 4.264508, 2.037605], [4.254542, 4.212245, 2.037605], [7.044739, 1.459731, 2.037605], [2.781932, 2.82742, 3.932381], [2.834589, 5.615518, 3.932381], [5.64964, 2.835988, 4.291075], [8.464691, 0.056458, 3.932381], [8.517348, 2.844556, 3.932381], [3.141691, 6.536823, 14.222971], [8.15759, -0.864847, 14.222971], [7.596043, 3.151658, 14.222971], [9.885069, 1.424179, 14.581665], [3.703238, 2.520319, 14.222971], [7.943236, 1.160232, 12.328196], [1.678159, 2.305965, 12.328196], [9.621122, 3.366012, 12.328196], [3.356045, 4.511744, 12.328196], [5.64964, 2.835988, 12.22314], [9.885069, 1.424179, 10.301166], [3.654588, 2.527399, 10.301166], [3.13461, 6.488174, 10.301166], [8.16467, -0.816198, 10.301166], [7.644692, 3.144577, 10.301166], [3.356045, 4.511744, 8.274135], [8.473259, -2.81125, 8.379191], [7.943236, 1.160232, 8.274135], [1.678159, 2.305965, 8.274135], [9.621122, 3.366012, 8.274135], [8.15759, -0.864847, 6.37936], [7.596043, 3.151658, 6.37936], [9.885069, 1.424179, 6.020666], [3.703238, 2.520319, 6.37936], [3.141691, 6.536823, 6.37936], [2.870111, 0.020937, 16.66995], [8.42917, 5.651039, 16.66995], [5.658208, -0.03172, 16.66995], [5.64964, 2.835988, 16.311256], [5.641073, 5.703696, 16.66995], [4.273384, 1.44089, 18.564726], [7.078161, -1.434993, 18.564726], [4.22112, 7.106969, 18.564726], [7.025897, 4.231086, 18.564726], [4.237831, -1.39944, 18.669781], [5.64964, 2.835988, 0.010575], [5.617548, 5.660528, 0.010575], [2.826943, 0.044462, 0.010575], [8.472338, 5.627514, 0.010575], [5.681733, 0.011448, 0.010575], [7.025897, 4.231086, 2.037605], [4.237831, -1.39944, 1.93255], [4.273384, 1.44089, 2.037605], [7.078161, -1.434993, 2.037605], [4.22112, 7.106969, 2.037605], [8.42917, 5.651039, 3.932381], [5.658208, -0.03172, 3.932381], [0.002403, 0.012369, 4.291075], [5.641073, 5.703696, 3.932381], [2.870111, 0.020937, 3.932381], [5.96531, 0.889586, 14.222971], [5.333971, 4.782391, 14.222971], [1.948805, 0.328039, 14.222971], [4.237831, -1.39944, 14.581665], [9.350475, 5.343937, 14.222971], [5.119617, 6.80747, 12.328196], [7.325396, 5.129583, 12.328196], [3.973885, 0.542393, 12.328196], [6.179664, -1.135494, 12.328196], [0.002403, 0.012369, 12.22314], [4.237831, -1.39944, 10.301166], [9.301826, 5.351018, 10.301166], [5.958229, 0.840936, 10.301166], [5.341052, 4.83104, 10.301166], [1.997455, 0.320958, 10.301166], [6.179664, -1.135494, 8.274135], [5.64964, 2.835988, 8.379191], [5.119617, 6.80747, 8.274135], [7.325396, 5.129583, 8.274135], [3.973885, 0.542393, 8.274135], [5.333971, 4.782391, 6.37936], [1.948805, 0.328039, 6.37936], [4.237831, -1.39944, 6.020666], [9.350475, 5.343937, 6.37936], [5.96531, 0.889586, 6.37936]]}, "relaxed_by_dft_angstrom": {"symbols": ["Al", "Al", "Al", "Al", "Al", "Al", "Al", "Al", "Al", "Al", "Al", "Al", "Al", "Al", "Al", "Al", "Al", "Al", "Al", "Al", "Al", "Al", "Al", "Al", "Al", "Al", "Al", "Al", "Al", "Al", "Al", "Al", "Al", "Al", "Al", "Al", "Al", "Al", "Al", "Al", "Al", "Al", "Al", "Al", "Al", "Al", "Al", "Al", "Al", "Al", "Al", "Al", "Al", "Al", "Al", "Al", "Al", "Al", "Al", "Al", "Al", "Al", "Al", "Al", "Al", "Al", "Al", "Al", "Al", "Al", "Al", "Al", "Al", "Al", "Al", "Al", "Al", "Al", "Al", "Al", "Al", "Al", "Al", "Al", "Al", "Al", "Al", "Al", "Al", "Al", "Al", "Al", "Al", "Al", "Al", "Al", "Al", "Al", "Al", "Al"], "cell": [[8.470856, -2.823619, 0.0], [2.823619, 8.470856, 0.0], [0.0, 0.0, 20.58118]], "positions": [[8.516892, 2.835387, 16.662314], [2.782389, 2.836589, 16.662314], [2.825421, 5.615974, 16.662314], [8.473259, -2.811249, 16.359196], [8.47386, 0.056002, 16.662314], [9.909725, 4.260943, 18.573908], [4.250977, 4.223141, 18.573908], [7.048304, 1.448835, 18.573908], [1.389556, 1.411033, 18.573908], [9.885068, 1.424179, 18.658242], [8.473259, -2.811249, 0.010576], [8.453695, 0.012795, 0.010576], [8.473685, 2.855552, 0.010576], [2.825596, 2.816424, 0.010576], [2.845586, 5.659181, 0.010576], [1.389556, 1.411033, 2.028423], [9.885068, 1.424179, 1.944089], [9.909725, 4.260943, 2.028423], [4.250977, 4.223141, 2.028423], [7.048304, 1.448835, 2.028423], [2.782389, 2.836589, 3.940017], [2.825421, 5.615974, 3.940017], [5.64964, 2.835988, 4.243135], [8.47386, 0.056002, 3.940017], [8.516892, 2.835387, 3.940017], [3.134082, 6.541959, 14.230607], [8.165199, -0.869983, 14.230607], [7.590907, 3.144048, 14.230607], [9.885068, 1.424179, 14.533725], [3.708374, 2.527928, 14.230607], [7.933846, 1.153654, 12.319013], [1.684737, 2.296575, 12.319013], [9.614544, 3.375401, 12.319013], [3.365435, 4.518322, 12.319013], [5.64964, 2.835988, 12.234679], [9.885068, 1.424179, 10.301166], [3.66171, 2.53772, 10.301166], [3.12429, 6.495295, 10.301166], [8.174991, -0.823319, 10.301166], [7.637571, 3.134256, 10.301166], [3.365435, 4.518322, 8.283318], [8.473259, -2.811249, 8.367652], [7.933846, 1.153654, 8.283318], [1.684737, 2.296575, 8.283318], [9.614544, 3.375401, 8.283318], [8.165199, -0.869983, 6.371724], [7.590907, 3.144048, 6.371724], [9.885068, 1.424179, 6.068606], [3.708374, 2.527928, 6.371724], [3.134082, 6.541959, 6.371724], [2.869654, 0.011768, 16.662314], [8.429627, 5.660208, 16.662314], [5.649039, -0.031263, 16.662314], [5.64964, 2.835988, 16.359196], [5.650242, 5.703239, 16.662314], [4.262487, 1.437325, 18.573908], [7.074596, -1.424096, 18.573908], [4.224685, 7.096072, 18.573908], [7.036793, 4.234651, 18.573908], [4.237831, -1.39944, 18.658242], [5.64964, 2.835988, 0.010576], [5.630077, 5.660033, 0.010576], [2.826447, 0.031933, 0.010576], [8.472833, 5.640043, 0.010576], [5.669204, 0.011943, 0.010576], [7.036793, 4.234651, 2.028423], [4.237831, -1.39944, 1.944089], [4.262487, 1.437325, 2.028423], [7.074596, -1.424096, 2.028423], [4.224685, 7.096072, 2.028423], [8.429627, 5.660208, 3.940017], [5.649039, -0.031263, 3.940017], [0.002403, 0.01237, 4.243135], [5.650242, 5.703239, 3.940017], [2.869654, 0.011768, 3.940017], [5.957701, 0.894722, 14.230607], [5.34158, 4.777254, 14.230607], [1.943669, 0.32043, 14.230607], [4.237831, -1.39944, 14.533725], [9.355611, 5.351546, 14.230607], [5.110227, 6.800892, 12.319013], [7.331974, 5.120194, 12.319013], [3.967307, 0.551783, 12.319013], [6.189053, -1.128916, 12.319013], [0.002403, 0.01237, 12.234679], [4.237831, -1.39944, 10.301166], [9.308947, 5.361338, 10.301166], [5.947909, 0.848057, 10.301166], [5.351372, 4.823919, 10.301166], [1.990334, 0.310638, 10.301166], [6.189053, -1.128916, 8.283318], [5.64964, 2.835988, 8.367652], [5.110227, 6.800892, 8.283318], [7.331974, 5.120194, 8.283318], [3.967307, 0.551783, 8.283318], [5.34158, 4.777254, 6.371724], [1.943669, 0.32043, 6.371724], [4.237831, -1.39944, 6.068606], [9.355611, 5.351546, 6.371724], [5.957701, 0.894722, 6.371724]]}}, {"cell": "Σ5(100) twist boundary with one Zn", "site": "in place of one Al, 0.1 Å from site 1, with like sites only 2.62 Å apart, 10 neighbours at 2.57–2.95 Å and the next at 3.70", "energy_from_the_grain_eV": -0.201, "k_mesh": [6, 6, 3], "energy_eV": -56821.48188614667, "stress_GPa": [[0.0144, 0.0099, -0.0731], [0.0099, -0.0013, 0.0854], [-0.0731, 0.0854, 0.2124]], "total_site_moment_bohr_magnetons": 0.0, "start_made_by": "relaxation in the learned potential PET-OMat", "start_angstrom": {"symbols": ["Al", "Al", "Al", "Al", "Al", "Al", "Al", "Al", "Al", "Al", "Al", "Al", "Al", "Al", "Al", "Al", "Al", "Al", "Al", "Al", "Al", "Al", "Al", "Al", "Al", "Al", "Al", "Al", "Al", "Al", "Al", "Al", "Al", "Al", "Al", "Al", "Al", "Al", "Al", "Al", "Al", "Al", "Al", "Al", "Al", "Al", "Zn", "Al", "Al", "Al", "Al", "Al", "Al", "Al", "Al", "Al", "Al", "Al", "Al", "Al", "Al", "Al", "Al", "Al", "Al", "Al", "Al", "Al", "Al", "Al", "Al", "Al", "Al", "Al", "Al", "Al", "Al", "Al", "Al", "Al", "Al", "Al", "Al", "Al", "Al", "Al", "Al", "Al", "Al", "Al", "Al", "Al", "Al", "Al", "Al", "Al", "Al", "Al", "Al", "Al"], "cell": [[8.470856, -2.823619, 0.0], [2.823619, 8.470856, 0.0], [0.0, 0.0, 20.58118]], "positions": [[8.514786, 2.849616, 16.665783], [2.780455, 2.850612, 16.670548], [2.818663, 5.627749, 16.671839], [8.472964, -2.804177, 16.361948], [8.468854, 0.067462, 16.665619], [9.904124, 4.277463, 18.581184], [4.245684, 4.23925, 18.582337], [7.04264, 1.466594, 18.579209], [1.382536, 1.426862, 18.579682], [9.876921, 1.440439, 18.666559], [8.464447, -2.795827, 0.019326], [8.446824, 0.034401, 0.019345], [8.464377, 2.875703, 0.019841], [2.813917, 2.838118, 0.021475], [2.835127, 5.677038, 0.020565], [1.379727, 1.431609, 2.037439], [9.863629, 1.451124, 1.96529], [9.892108, 4.277833, 2.045046], [4.239053, 4.244372, 2.035875], [7.049234, 1.481644, 2.054135], [2.772063, 2.851392, 3.945887], [2.80064, 5.629698, 3.948049], [5.644665, 2.854094, 4.246476], [8.463914, 0.077906, 3.963541], [8.493075, 2.881845, 4.016522], [3.140769, 6.535412, 14.235479], [8.171266, -0.872788, 14.233868], [7.595454, 3.137019, 14.228367], [9.889841, 1.423597, 14.535911], [3.712075, 2.522358, 14.238008], [7.94166, 1.145806, 12.317205], [1.692856, 2.288893, 12.320316], [9.622912, 3.369154, 12.318987], [3.37461, 4.511023, 12.321909], [5.655352, 2.826322, 12.231388], [9.898187, 1.415592, 10.30241], [3.670605, 2.524063, 10.300967], [3.135048, 6.483531, 10.301665], [8.185096, -0.836511, 10.300389], [7.646679, 3.121422, 10.302602], [3.383511, 4.501986, 8.279462], [8.474344, -2.826645, 8.364789], [7.947534, 1.136296, 8.287893], [1.701899, 2.283229, 8.283416], [9.625423, 3.361325, 8.277973], [8.174717, -0.889838, 6.382061], [7.602795, 3.118589, 6.411502], [9.890406, 1.417397, 6.082989], [3.726094, 2.510245, 6.366142], [3.149924, 6.52783, 6.376998], [2.868549, 0.027055, 16.665952], [8.427399, 5.674282, 16.668117], [5.644068, -0.017941, 16.669605], [5.650323, 2.843534, 16.36044], [5.644756, 5.714931, 16.662878], [4.25744, 1.454933, 18.582042], [7.068387, -1.407266, 18.581676], [4.219329, 7.11124, 18.578584], [7.031003, 4.251422, 18.579258], [4.231792, -1.382719, 18.664463], [5.64488, 2.854502, 0.02193], [5.622014, 5.676224, 0.018504], [2.815144, 0.051807, 0.013922], [8.464077, 5.658707, 0.019428], [5.663603, 0.034192, 0.020716], [7.031067, 4.254828, 2.049228], [4.221371, -1.376473, 1.943071], [4.251526, 1.45944, 2.031987], [7.071562, -1.395984, 2.031214], [4.211559, 7.113763, 2.037228], [8.425435, 5.709485, 3.928879], [5.63682, -0.000511, 3.936873], [0.003464, 0.020208, 4.24543], [5.632934, 5.7187, 3.953115], [2.862294, 0.025778, 3.946826], [5.962881, 0.889342, 14.231994], [5.351389, 4.772315, 14.231231], [1.946189, 0.313571, 14.230732], [4.242492, -1.399524, 14.535632], [9.358611, 5.346438, 14.236191], [5.116572, 6.793548, 12.319333], [7.340014, 5.11239, 12.316083], [3.972826, 0.544756, 12.320841], [6.196738, -1.1369, 12.319621], [0.008008, 0.003847, 12.236381], [4.246756, -1.4101, 10.300849], [9.315867, 5.348785, 10.29857], [5.958689, 0.83283, 10.298297], [5.361673, 4.809727, 10.298011], [1.997501, 0.298414, 10.297019], [6.195111, -1.150566, 8.271853], [5.66534, 2.817, 8.363579], [5.12243, 6.781098, 8.285252], [7.345261, 5.097701, 8.277181], [3.984647, 0.535966, 8.278711], [5.370849, 4.752917, 6.373399], [1.94971, 0.302396, 6.38367], [4.246524, -1.406573, 6.07059], [9.346868, 5.313884, 6.346861], [5.987001, 0.895014, 6.365399]]}, "relaxed_by_dft_angstrom": {"symbols": ["Al", "Al", "Al", "Al", "Al", "Al", "Al", "Al", "Al", "Al", "Al", "Al", "Al", "Al", "Al", "Al", "Al", "Al", "Al", "Al", "Al", "Al", "Al", "Al", "Al", "Al", "Al", "Al", "Al", "Al", "Al", "Al", "Al", "Al", "Al", "Al", "Al", "Al", "Al", "Al", "Al", "Al", "Al", "Al", "Al", "Al", "Zn", "Al", "Al", "Al", "Al", "Al", "Al", "Al", "Al", "Al", "Al", "Al", "Al", "Al", "Al", "Al", "Al", "Al", "Al", "Al", "Al", "Al", "Al", "Al", "Al", "Al", "Al", "Al", "Al", "Al", "Al", "Al", "Al", "Al", "Al", "Al", "Al", "Al", "Al", "Al", "Al", "Al", "Al", "Al", "Al", "Al", "Al", "Al", "Al", "Al", "Al", "Al", "Al", "Al"], "cell": [[8.470856, -2.823619, 0.0], [2.823619, 8.470856, 0.0], [0.0, 0.0, 20.58118]], "positions": [[8.513662, 2.851183, 16.667238], [2.777785, 2.851647, 16.666865], [2.819239, 5.62951, 16.669778], [8.471162, -2.800265, 16.366239], [8.464314, 0.071681, 16.661854], [9.903101, 4.277215, 18.581166], [4.244674, 4.238746, 18.580181], [7.041851, 1.466914, 18.580186], [1.382025, 1.428555, 18.578043], [9.876321, 1.440355, 18.663864], [8.464, -2.794093, 0.019315], [8.445179, 0.032692, 0.018264], [8.464082, 2.876385, 0.02103], [2.814291, 2.837742, 0.020918], [2.83463, 5.676632, 0.02042], [1.3787, 1.432461, 2.035451], [9.863517, 1.450752, 1.961028], [9.889327, 4.279728, 2.045122], [4.238838, 4.246209, 2.037019], [7.04381, 1.478021, 2.047416], [2.771298, 2.854488, 3.941677], [2.792269, 5.633559, 3.940593], [5.637923, 2.861366, 4.24985], [8.462361, 0.080504, 3.952218], [8.48351, 2.881456, 4.020376], [3.142566, 6.535957, 14.232674], [8.174335, -0.878378, 14.232112], [7.595455, 3.134991, 14.230269], [9.890405, 1.42206, 14.535689], [3.713699, 2.518375, 14.237421], [7.94478, 1.142279, 12.320786], [1.694537, 2.286206, 12.31741], [9.623502, 3.366511, 12.321441], [3.373619, 4.508005, 12.320973], [5.655459, 2.823271, 12.238832], [9.896059, 1.412987, 10.299363], [3.670662, 2.525424, 10.299747], [3.136902, 6.482145, 10.298359], [8.182109, -0.839026, 10.300001], [7.647592, 3.120424, 10.312421], [3.385297, 4.504047, 8.274819], [8.47734, -2.83029, 8.360765], [7.945556, 1.133046, 8.28867], [1.692893, 2.284616, 8.279976], [9.627702, 3.354488, 8.280091], [8.165431, -0.898221, 6.368336], [7.612449, 3.100471, 6.431458], [9.884909, 1.415986, 6.080506], [3.715934, 2.518575, 6.365053], [3.16664, 6.52311, 6.370007], [2.864966, 0.026809, 16.668355], [8.425823, 5.674858, 16.667671], [5.640184, -0.01636, 16.673165], [5.648711, 2.84629, 16.365349], [5.643739, 5.716741, 16.664762], [4.255606, 1.45608, 18.582577], [7.069066, -1.40816, 18.580022], [4.217759, 7.111536, 18.580087], [7.030728, 4.251476, 18.579505], [4.230579, -1.383388, 18.665494], [5.643989, 2.856955, 0.021791], [5.621267, 5.677385, 0.018362], [2.817547, 0.052102, 0.016726], [8.465133, 5.658026, 0.018571], [5.663751, 0.03142, 0.019166], [7.026601, 4.255975, 2.050787], [4.224269, -1.379233, 1.946815], [4.254169, 1.461239, 2.029713], [7.068017, -1.401295, 2.035755], [4.210097, 7.116058, 2.035803], [8.419543, 5.709328, 3.935206], [5.638506, 0.00366, 3.941115], [-0.000142, 0.024883, 4.243252], [5.624478, 5.727885, 3.957062], [2.866091, 0.033493, 3.93962], [5.967786, 0.887177, 14.235397], [5.34866, 4.770834, 14.234401], [1.949488, 0.311845, 14.229355], [4.243526, -1.399836, 14.538043], [9.359837, 5.342587, 14.237244], [5.11772, 6.790392, 12.317664], [7.33853, 5.112219, 12.322541], [3.975867, 0.539585, 12.319939], [6.197046, -1.139351, 12.3209], [0.008837, 0.002599, 12.234157], [4.248984, -1.412322, 10.297287], [9.317312, 5.34733, 10.299807], [5.957962, 0.833934, 10.300494], [5.363219, 4.809595, 10.302218], [1.99924, 0.298576, 10.298864], [6.195492, -1.14867, 8.268365], [5.668418, 2.822228, 8.367537], [5.132127, 6.784381, 8.27978], [7.353424, 5.093317, 8.281887], [3.982903, 0.543831, 8.277648], [5.396499, 4.747198, 6.375754], [1.951125, 0.309727, 6.375187], [4.255049, -1.388954, 6.071215], [9.345945, 5.296936, 6.351474], [5.99105, 0.911117, 6.367686]]}}, {"cell": "Σ5(100) twist boundary with one Zn", "site": "in place of one Al, 0.0 Å from site 3, with like sites only 2.79 Å apart, 12 neighbours at 2.74–2.95 Å and the next at 3.93", "energy_from_the_grain_eV": -0.0, "k_mesh": [6, 6, 3], "energy_eV": -56821.28209538931, "stress_GPa": [[-0.0621, -0.0128, 0.0154], [-0.0128, -0.0483, -0.0074], [0.0154, -0.0074, 0.139]], "total_site_moment_bohr_magnetons": 0.0, "start_made_by": "relaxation in the learned potential PET-OMat", "start_angstrom": {"symbols": ["Al", "Al", "Al", "Al", "Al", "Al", "Al", "Al", "Al", "Al", "Al", "Al", "Al", "Al", "Al", "Al", "Al", "Al", "Al", "Al", "Al", "Al", "Al", "Al", "Al", "Al", "Al", "Al", "Al", "Al", "Al", "Al", "Al", "Al", "Al", "Al", "Al", "Al", "Al", "Al", "Al", "Al", "Zn", "Al", "Al", "Al", "Al", "Al", "Al", "Al", "Al", "Al", "Al", "Al", "Al", "Al", "Al", "Al", "Al", "Al", "Al", "Al", "Al", "Al", "Al", "Al", "Al", "Al", "Al", "Al", "Al", "Al", "Al", "Al", "Al", "Al", "Al", "Al", "Al", "Al", "Al", "Al", "Al", "Al", "Al", "Al", "Al", "Al", "Al", "Al", "Al", "Al", "Al", "Al", "Al", "Al", "Al", "Al", "Al", "Al"], "cell": [[8.470856, -2.823619, 0.0], [2.823619, 8.470856, 0.0], [0.0, 0.0, 20.58118]], "positions": [[8.522941, 2.838978, 16.663458], [2.786853, 2.838068, 16.668858], [2.832474, 5.616488, 16.664897], [8.473849, -2.808585, 16.363091], [8.480593, 0.057906, 16.666853], [9.916382, 4.263063, 18.577282], [4.256989, 4.224538, 18.579304], [7.054051, 1.451225, 18.577199], [1.394164, 1.411955, 18.578963], [9.890747, 1.426365, 18.662792], [8.479389, -2.810447, 0.01685], [8.461125, 0.013128, 0.017086], [8.480909, 2.854885, 0.016003], [2.832809, 2.815797, 0.014664], [2.852823, 5.660234, 0.015051], [1.398344, 1.410739, 2.035508], [9.893401, 1.42417, 1.949471], [9.917031, 4.260836, 2.034504], [4.258127, 4.22268, 2.032488], [7.056233, 1.447214, 2.03837], [2.792054, 2.834678, 3.947438], [2.835104, 5.617421, 3.946088], [5.653677, 2.830601, 4.251409], [8.481789, 0.054983, 3.948841], [8.523335, 2.834167, 3.949187], [3.126136, 6.550859, 14.233715], [8.159769, -0.859669, 14.231917], [7.587078, 3.147437, 14.23216], [9.883635, 1.427376, 14.531596], [3.704227, 2.535163, 14.232774], [7.926569, 1.160971, 12.314826], [1.677827, 2.304745, 12.31912], [9.607473, 3.383053, 12.319751], [3.35939, 4.528016, 12.323523], [5.643104, 2.84415, 12.235389], [9.875571, 1.433607, 10.302071], [3.653341, 2.546117, 10.305004], [3.116033, 6.507309, 10.304383], [8.165011, -0.810396, 10.2976], [7.628995, 3.139137, 10.302407], [3.365329, 4.527928, 8.289594], [8.470187, -2.800218, 8.374428], [7.938002, 1.168629, 8.258752], [1.673983, 2.315306, 8.280508], [9.608298, 3.376353, 8.282151], [8.156831, -0.862782, 6.378545], [7.585655, 3.149793, 6.376527], [9.892756, 1.428389, 6.060207], [3.710069, 2.531461, 6.383333], [3.132543, 6.549852, 6.378588], [2.874776, 0.014173, 16.666477], [8.434536, 5.663692, 16.670397], [5.655097, -0.028453, 16.663829], [5.651401, 2.837101, 16.360891], [5.658068, 5.704328, 16.670147], [4.268971, 1.438715, 18.578514], [7.079719, -1.420436, 18.579829], [4.230192, 7.098226, 18.578361], [7.042883, 4.23553, 18.580254], [4.244465, -1.396281, 18.664006], [5.656708, 2.83519, 0.017186], [5.637806, 5.660547, 0.016539], [2.833316, 0.0319, 0.016206], [8.479623, 5.640421, 0.016816], [5.676555, 0.012635, 0.018418], [7.044838, 4.232816, 2.03436], [4.245717, -1.398954, 1.952186], [4.270694, 1.43557, 2.038042], [7.081632, -1.423521, 2.037524], [4.233114, 7.096869, 2.034394], [8.435418, 5.657699, 3.948599], [5.657533, -0.034674, 3.955355], [0.006233, 0.011191, 4.246797], [5.657223, 5.699674, 3.945693], [2.877275, 0.009899, 3.951937], [5.952364, 0.900088, 14.229542], [5.335059, 4.78489, 14.238042], [1.939159, 0.32883, 14.236891], [4.235604, -1.396531, 14.537763], [9.351053, 5.358926, 14.234911], [5.101979, 6.810318, 12.324828], [7.324203, 5.126603, 12.326477], [3.960634, 0.559055, 12.322809], [6.182926, -1.123591, 12.319779], [-0.004238, 0.023348, 12.236415], [4.23025, -1.398211, 10.30846], [9.30128, 5.364534, 10.305127], [5.94193, 0.852922, 10.303216], [5.339966, 4.831248, 10.306329], [1.985326, 0.323259, 10.302946], [6.179176, -1.129154, 8.288153], [5.647305, 2.838547, 8.377212], [5.107435, 6.807004, 8.289154], [7.324884, 5.120344, 8.290351], [3.962917, 0.557658, 8.293952], [5.337842, 4.776582, 6.379213], [1.94235, 0.327404, 6.380615], [4.23416, -1.405509, 6.075032], [9.355479, 5.356493, 6.380874], [5.95438, 0.897944, 6.389489]]}, "relaxed_by_dft_angstrom": {"symbols": ["Al", "Al", "Al", "Al", "Al", "Al", "Al", "Al", "Al", "Al", "Al", "Al", "Al", "Al", "Al", "Al", "Al", "Al", "Al", "Al", "Al", "Al", "Al", "Al", "Al", "Al", "Al", "Al", "Al", "Al", "Al", "Al", "Al", "Al", "Al", "Al", "Al", "Al", "Al", "Al", "Al", "Al", "Zn", "Al", "Al", "Al", "Al", "Al", "Al", "Al", "Al", "Al", "Al", "Al", "Al", "Al", "Al", "Al", "Al", "Al", "Al", "Al", "Al", "Al", "Al", "Al", "Al", "Al", "Al", "Al", "Al", "Al", "Al", "Al", "Al", "Al", "Al", "Al", "Al", "Al", "Al", "Al", "Al", "Al", "Al", "Al", "Al", "Al", "Al", "Al", "Al", "Al", "Al", "Al", "Al", "Al", "Al", "Al", "Al", "Al"], "cell": [[8.470856, -2.823619, 0.0], [2.823619, 8.470856, 0.0], [0.0, 0.0, 20.58118]], "positions": [[8.522941, 2.838978, 16.663458], [2.786853, 2.838068, 16.668858], [2.832474, 5.616488, 16.664897], [8.473849, -2.808585, 16.363091], [8.480593, 0.057906, 16.666853], [9.916382, 4.263063, 18.577282], [4.256989, 4.224538, 18.579304], [7.054051, 1.451225, 18.577199], [1.394164, 1.411955, 18.578963], [9.890747, 1.426365, 18.662792], [8.479389, -2.810447, 0.01685], [8.461125, 0.013128, 0.017086], [8.480909, 2.854885, 0.016003], [2.832809, 2.815797, 0.014664], [2.852823, 5.660234, 0.015051], [1.398344, 1.410739, 2.035508], [9.893401, 1.42417, 1.949471], [9.917031, 4.260836, 2.034504], [4.258127, 4.22268, 2.032488], [7.056233, 1.447214, 2.03837], [2.792054, 2.834678, 3.947438], [2.835104, 5.617421, 3.946088], [5.653677, 2.830601, 4.251409], [8.481789, 0.054983, 3.948841], [8.523335, 2.834167, 3.949187], [3.126136, 6.550859, 14.233715], [8.159769, -0.859669, 14.231917], [7.587078, 3.147437, 14.23216], [9.883635, 1.427376, 14.531596], [3.704227, 2.535163, 14.232774], [7.926569, 1.160971, 12.314826], [1.677827, 2.304745, 12.31912], [9.607473, 3.383053, 12.319751], [3.35939, 4.528016, 12.323523], [5.643104, 2.84415, 12.235389], [9.875571, 1.433607, 10.302071], [3.653341, 2.546117, 10.305004], [3.116033, 6.507309, 10.304383], [8.165011, -0.810396, 10.2976], [7.628995, 3.139137, 10.302407], [3.365329, 4.527928, 8.289594], [8.470187, -2.800218, 8.374428], [7.938002, 1.168629, 8.258752], [1.673983, 2.315306, 8.280508], [9.608298, 3.376353, 8.282151], [8.156831, -0.862782, 6.378545], [7.585655, 3.149793, 6.376527], [9.892756, 1.428389, 6.060207], [3.710069, 2.531461, 6.383333], [3.132543, 6.549852, 6.378588], [2.874776, 0.014173, 16.666477], [8.434536, 5.663692, 16.670397], [5.655097, -0.028453, 16.663829], [5.651401, 2.837101, 16.360891], [5.658068, 5.704328, 16.670147], [4.268971, 1.438715, 18.578514], [7.079719, -1.420436, 18.579829], [4.230192, 7.098226, 18.578361], [7.042883, 4.23553, 18.580254], [4.244465, -1.396281, 18.664006], [5.656708, 2.83519, 0.017186], [5.637806, 5.660547, 0.016539], [2.833316, 0.0319, 0.016206], [8.479623, 5.640421, 0.016816], [5.676555, 0.012635, 0.018418], [7.044838, 4.232816, 2.03436], [4.245717, -1.398954, 1.952186], [4.270694, 1.43557, 2.038042], [7.081632, -1.423521, 2.037524], [4.233114, 7.096869, 2.034394], [8.435418, 5.657699, 3.948599], [5.657533, -0.034674, 3.955355], [0.006233, 0.011191, 4.246797], [5.657223, 5.699674, 3.945693], [2.877275, 0.009899, 3.951937], [5.952364, 0.900088, 14.229542], [5.335059, 4.78489, 14.238042], [1.939159, 0.32883, 14.236891], [4.235604, -1.396531, 14.537763], [9.351053, 5.358926, 14.234911], [5.101979, 6.810318, 12.324828], [7.324203, 5.126603, 12.326477], [3.960634, 0.559055, 12.322809], [6.182926, -1.123591, 12.319779], [-0.004238, 0.023348, 12.236415], [4.23025, -1.398211, 10.30846], [9.30128, 5.364534, 10.305127], [5.94193, 0.852922, 10.303216], [5.339966, 4.831248, 10.306329], [1.985326, 0.323259, 10.302946], [6.179176, -1.129154, 8.288153], [5.647305, 2.838547, 8.377212], [5.107435, 6.807004, 8.289154], [7.324884, 5.120344, 8.290351], [3.962917, 0.557658, 8.293952], [5.337842, 4.776582, 6.379213], [1.94235, 0.327404, 6.380615], [4.23416, -1.405509, 6.075032], [9.355479, 5.356493, 6.380874], [5.95438, 0.897944, 6.389489]]}}, {"cell": "Σ5(100) twist boundary with one Zn", "site": "in place of one Al, 0.0 Å from site 5, 12 neighbours at 2.82–2.83 Å and the next at 3.98", "energy_from_the_grain_eV": 0.034, "k_mesh": [6, 6, 3], "energy_eV": -56821.247877493784, "stress_GPa": [[-0.0714, -0.0, -0.0], [-0.0, -0.0714, -0.0], [-0.0, -0.0, 0.1619]], "total_site_moment_bohr_magnetons": 0.0, "start_made_by": "relaxation in the learned potential PET-OMat", "start_angstrom": {"symbols": ["Al", "Al", "Al", "Al", "Al", "Al", "Al", "Al", "Al", "Al", "Zn", "Al", "Al", "Al", "Al", "Al", "Al", "Al", "Al", "Al", "Al", "Al", "Al", "Al", "Al", "Al", "Al", "Al", "Al", "Al", "Al", "Al", "Al", "Al", "Al", "Al", "Al", "Al", "Al", "Al", "Al", "Al", "Al", "Al", "Al", "Al", "Al", "Al", "Al", "Al", "Al", "Al", "Al", "Al", "Al", "Al", "Al", "Al", "Al", "Al", "Al", "Al", "Al", "Al", "Al", "Al", "Al", "Al", "Al", "Al", "Al", "Al", "Al", "Al", "Al", "Al", "Al", "Al", "Al", "Al", "Al", "Al", "Al", "Al", "Al", "Al", "Al", "Al", "Al", "Al", "Al", "Al", "Al", "Al", "Al", "Al", "Al", "Al", "Al", "Al"], "cell": [[8.470856, -2.823619, 0.0], [2.823619, 8.470856, 0.0], [0.0, 0.0, 20.58118]], "positions": [[8.517981, 2.840594, 16.666851], [2.782735, 2.838319, 16.666851], [2.825353, 5.619893, 16.670605], [8.473976, -2.807781, 16.369012], [8.475363, 0.05902, 16.670605], [9.910341, 4.263382, 18.581407], [4.248667, 4.223594, 18.577948], [7.052049, 1.45532, 18.577948], [1.390374, 1.415531, 18.581407], [9.885785, 1.427647, 18.665392], [8.473976, -2.807781, 0.015318], [8.45421, 0.017622, 0.015318], [8.473643, 2.862447, 0.015318], [2.827072, 2.816465, 0.015318], [2.846505, 5.661291, 0.015318], [1.390374, 1.415531, 2.030408], [9.885785, 1.427647, 1.946424], [9.910341, 4.263382, 2.030408], [4.248667, 4.223594, 2.033867], [7.052049, 1.45532, 2.033867], [2.782735, 2.838319, 3.944964], [2.825353, 5.619893, 3.94121], [5.650357, 2.839457, 4.248476], [8.475363, 0.05902, 3.94121], [8.517981, 2.840594, 3.944964], [3.135827, 6.545692, 14.239486], [8.164888, -0.866778, 14.239486], [7.591694, 3.145978, 14.234566], [9.885785, 1.427647, 14.538543], [3.709021, 2.532935, 14.234566], [7.934396, 1.156254, 12.32402], [1.684938, 2.29959, 12.324832], [9.615777, 3.379324, 12.324832], [3.366319, 4.52266, 12.32402], [5.650357, 2.839457, 12.238559], [9.885785, 1.427647, 10.305908], [3.661724, 2.54142, 10.305908], [3.124733, 6.499751, 10.305908], [8.175982, -0.820837, 10.305908], [7.638991, 3.137494, 10.305908], [3.366319, 4.52266, 8.287795], [8.473976, -2.807781, 8.369755], [7.934396, 1.156254, 8.287795], [1.684938, 2.29959, 8.286984], [9.615777, 3.379324, 8.286984], [8.164888, -0.866778, 6.372329], [7.591694, 3.145978, 6.377249], [9.885785, 1.427647, 6.073272], [3.709021, 2.532935, 6.377249], [3.135827, 6.545692, 6.372329], [2.869921, 0.014451, 16.670605], [8.430794, 5.664462, 16.670605], [5.651494, -0.028165, 16.666851], [5.650357, 2.839457, 16.363339], [5.649221, 5.707079, 16.666851], [4.266221, 1.437766, 18.577948], [7.074284, -1.420527, 18.581407], [4.226431, 7.09944, 18.581407], [7.034493, 4.241148, 18.577948], [4.238548, -1.395971, 18.665392], [5.650357, 2.839457, 0.015318], [5.627367, 5.662743, 0.015318], [2.828523, 0.035604, 0.015318], [8.472192, 5.64331, 0.015318], [5.673348, 0.01617, 0.015318], [7.034493, 4.241148, 2.033867], [4.238548, -1.395971, 1.946424], [4.266221, 1.437766, 2.033867], [7.074284, -1.420527, 2.030408], [4.226431, 7.09944, 2.030408], [8.430794, 5.664462, 3.94121], [5.651494, -0.028165, 3.944964], [0.00312, 0.015838, 4.242803], [5.649221, 5.707079, 3.944964], [2.869921, 0.014451, 3.94121], [5.956879, 0.89812, 14.234566], [5.343836, 4.780793, 14.234566], [1.944123, 0.324927, 14.239486], [4.238548, -1.395971, 14.538543], [9.356591, 5.353987, 14.239486], [5.11049, 6.804876, 12.324832], [7.333561, 5.123495, 12.32402], [3.967154, 0.555419, 12.32402], [6.190224, -1.125963, 12.324832], [0.00312, 0.015838, 12.242061], [4.238548, -1.395971, 10.305908], [9.31065, 5.36508, 10.305908], [5.948395, 0.850822, 10.305908], [5.35232, 4.828091, 10.305908], [1.990065, 0.313833, 10.305908], [6.190224, -1.125963, 8.286984], [5.650357, 2.839457, 8.373256], [5.11049, 6.804876, 8.286984], [7.333561, 5.123495, 8.287795], [3.967154, 0.555419, 8.287795], [5.343836, 4.780793, 6.377249], [1.944123, 0.324927, 6.372329], [4.238548, -1.395971, 6.073272], [9.356591, 5.353987, 6.372329], [5.956879, 0.89812, 6.377249]]}, "relaxed_by_dft_angstrom": {"symbols": ["Al", "Al", "Al", "Al", "Al", "Al", "Al", "Al", "Al", "Al", "Zn", "Al", "Al", "Al", "Al", "Al", "Al", "Al", "Al", "Al", "Al", "Al", "Al", "Al", "Al", "Al", "Al", "Al", "Al", "Al", "Al", "Al", "Al", "Al", "Al", "Al", "Al", "Al", "Al", "Al", "Al", "Al", "Al", "Al", "Al", "Al", "Al", "Al", "Al", "Al", "Al", "Al", "Al", "Al", "Al", "Al", "Al", "Al", "Al", "Al", "Al", "Al", "Al", "Al", "Al", "Al", "Al", "Al", "Al", "Al", "Al", "Al", "Al", "Al", "Al", "Al", "Al", "Al", "Al", "Al", "Al", "Al", "Al", "Al", "Al", "Al", "Al", "Al", "Al", "Al", "Al", "Al", "Al", "Al", "Al", "Al", "Al", "Al", "Al", "Al"], "cell": [[8.470856, -2.823619, 0.0], [2.823619, 8.470856, 0.0], [0.0, 0.0, 20.58118]], "positions": [[8.51798, 2.840594, 16.666851], [2.782735, 2.83832, 16.666851], [2.825352, 5.619893, 16.670605], [8.473976, -2.807781, 16.369012], [8.475363, 0.05902, 16.670605], [9.910341, 4.263383, 18.581407], [4.248666, 4.223593, 18.577948], [7.052048, 1.45532, 18.577948], [1.390374, 1.415531, 18.581407], [9.885785, 1.427647, 18.665392], [8.473976, -2.807781, 0.015318], [8.45421, 0.017622, 0.015318], [8.473643, 2.862447, 0.015318], [2.827071, 2.816466, 0.015318], [2.846505, 5.661291, 0.015318], [1.390374, 1.415531, 2.030408], [9.885785, 1.427647, 1.946424], [9.910341, 4.263383, 2.030408], [4.248666, 4.223593, 2.033867], [7.052048, 1.45532, 2.033867], [2.782735, 2.83832, 3.944964], [2.825352, 5.619893, 3.94121], [5.650357, 2.839457, 4.248476], [8.475363, 0.05902, 3.94121], [8.51798, 2.840594, 3.944964], [3.135827, 6.545691, 14.239486], [8.164888, -0.866778, 14.239486], [7.591694, 3.145978, 14.234566], [9.885785, 1.427647, 14.538543], [3.709021, 2.532935, 14.234566], [7.934396, 1.156253, 12.32402], [1.684938, 2.29959, 12.324832], [9.615777, 3.379324, 12.324832], [3.366319, 4.52266, 12.32402], [5.650357, 2.839457, 12.238559], [9.885785, 1.427647, 10.305908], [3.661723, 2.541419, 10.305908], [3.124733, 6.49975, 10.305908], [8.175981, -0.820837, 10.305908], [7.638991, 3.137494, 10.305908], [3.366319, 4.52266, 8.287795], [8.473976, -2.807781, 8.369755], [7.934396, 1.156253, 8.287795], [1.684938, 2.29959, 8.286984], [9.615777, 3.379324, 8.286984], [8.164888, -0.866778, 6.372329], [7.591694, 3.145978, 6.377249], [9.885785, 1.427647, 6.073272], [3.709021, 2.532935, 6.377249], [3.135827, 6.545691, 6.372329], [2.869921, 0.014451, 16.670605], [8.430794, 5.664462, 16.670605], [5.651494, -0.028166, 16.666851], [5.650357, 2.839457, 16.363339], [5.64922, 5.707079, 16.666851], [4.266221, 1.437766, 18.577948], [7.074283, -1.420527, 18.581407], [4.226431, 7.09944, 18.581407], [7.034494, 4.241148, 18.577948], [4.238548, -1.395971, 18.665392], [5.650357, 2.839457, 0.015318], [5.627367, 5.662743, 0.015318], [2.828523, 0.035604, 0.015318], [8.472192, 5.643309, 0.015318], [5.673348, 0.016171, 0.015318], [7.034494, 4.241148, 2.033867], [4.238548, -1.395971, 1.946424], [4.266221, 1.437766, 2.033867], [7.074283, -1.420527, 2.030408], [4.226431, 7.09944, 2.030408], [8.430794, 5.664462, 3.94121], [5.651494, -0.028166, 3.944964], [0.00312, 0.015838, 4.242803], [5.64922, 5.707079, 3.944964], [2.869921, 0.014451, 3.94121], [5.956879, 0.89812, 14.234566], [5.343836, 4.780793, 14.234566], [1.944123, 0.324926, 14.239486], [4.238548, -1.395971, 14.538543], [9.356592, 5.353987, 14.239486], [5.11049, 6.804876, 12.324832], [7.333561, 5.123495, 12.32402], [3.967154, 0.555418, 12.32402], [6.190224, -1.125963, 12.324832], [0.00312, 0.015838, 12.242061], [4.238548, -1.395971, 10.305908], [9.310651, 5.365081, 10.305908], [5.948395, 0.850823, 10.305908], [5.35232, 4.828091, 10.305908], [1.990064, 0.313833, 10.305908], [6.190224, -1.125963, 8.286984], [5.650357, 2.839457, 8.373256], [5.11049, 6.804876, 8.286984], [7.333561, 5.123495, 8.287795], [3.967154, 0.555418, 8.287795], [5.343836, 4.780793, 6.377249], [1.944123, 0.324926, 6.372329], [4.238548, -1.395971, 6.073272], [9.356592, 5.353987, 6.372329], [5.956879, 0.89812, 6.377249]]}}], "run_times": ["r²SCAN equation of state in the DFT code (1 atoms): 5 s on 16 vCPUs (AMD EPYC).", "vibrations with the learned potential PET-OMat (108 atoms): 67 s on 16 vCPUs (Intel Xeon).", "search for sites, and vibrations, with the learned potential PET-OMat, 4 runs (88 to 108 atoms): 77 to 207 s each on 16 vCPUs (Intel Xeon).", "r²SCAN relaxation, 15 runs (88 to 108 atoms): 35 to 901 s each on 16 vCPUs (AMD EPYC, Intel Xeon).", "search for the boundary's structure with the learned potential PET-OMat, 3 runs (88 to 100 atoms): 37 to 52 s each on 16 vCPUs (Intel Xeon)."]}